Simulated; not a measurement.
{"series": "On fluorides and fluorinated surfaces, a metal atom takes 2 acac in exchange for the surface's halide", "what_changes": "the surface", "about": "These values are gathered from the members' own records, and the series may have further members that aren't given here. A pair of members is compared in the methods that have both. The methods disagree on it if two put it in opposite orders, each by more than any stated margin, and it's otherwise too close to tell if one is within that margin. Signs are counted likewise. A percentage is null where the mean size is within the margin. Agreement between methods doesn't show that they're right.", "quantities": [{"quantity": "the energy to take up the last ligand from its acid, in eV", "methods_and_checks": ["A model of a step in thermal atomic layer etching. Materials and reagents are varied systematically, so this pair needn't be a known or workable etch. Each value is the energy of its equation's right side less the left, so a large positive one is a very unfavourable step. What isn't in square brackets is a gas. Each gas is the one written molecule, though some would condense or form dimers, as those of Al and Ga do strongly. Plane-wave PAW DFT, with no zero-point terms. Learned potentials proposed the structures, r²SCAN+rVV10 converged them, and any other method is a single point on those. RPBE has no dispersion term, so can put a state that dispersion binds, as it does a large adsorbed molecule, far too high. This sort missed our check against the temperatures at which chlorosilanes and TiCl₄ begin to etch fluoride powders, which tests only an order. Over 17 cases, the energy of an atom's whole removal from one flat face in r²SCAN+rVV10 put 28 of 38 like pairs (74%) in the measured order, where the mark was 75% and chance gives 50%. Those cases rest on seven slabs, and no other ligand or sort of surface was tested. With two or more ligands on the atom, one search alone can miss a far lower form. "], "members": [{"member": "BaF₂(111)", "note": "[Ba with 1 acac] + Hacac → [Ba with 2 acac] + HF. acac is acetylacetonate.", "r²SCAN+rVV10": 0.14, "HSE06-D3(BJ)": 0.09, "rev-vdW-DF2": 0.26, "RPBE": 1.13, "ωB97M-V": 0.02}, {"member": "CaF₂(111)", "note": "[Ca with 1 acac] + Hacac → [Ca with 2 acac] + HF. acac is acetylacetonate. Its own record lists a doubt.", "r²SCAN+rVV10": 0.36, "rev-vdW-DF2": 0.5, "ωB97M-V": 0.29}, {"member": "CdF₂(111)", "note": "[Cd with 1 acac] + Hacac → [Cd with 2 acac] + HF. acac is acetylacetonate.", "r²SCAN+rVV10": 0.1, "HSE06-D3(BJ)": 0.06, "RPBE": 1.02, "ωB97M-V": 0.04}, {"member": "CoF₂(110)", "note": "[Co with 1 acac] + Hacac → [Co with 2 acac] + HF. With 2 acac, a form with a ligand on a neighbouring atom may lie lower. With 2 acac, 1 of the surface's own F has gone to a new site, and that state's energy includes this, on which the methods can differ much. acac is acetylacetonate. HSE06-D3(BJ), RPBE and rev-vdW-DF2 are less sure here.", "HSE06-D3(BJ)": -0.05, "rev-vdW-DF2": -0.18, "RPBE": 1.3}, {"member": "CrF₃(01-12) at its fivefold site", "note": "[Cr with 1 acac] + Hacac → [Cr with 2 acac] + HF. With 2 acac, 1 of the surface's own F has gone to a new site, and that state's energy includes this, on which the methods can differ much. acac is acetylacetonate. By a learned potential, the surface with 2 acac on its Cr atom and 2 F fewer is metastable by about 1.2 eV. HSE06-D3(BJ) and rev-vdW-DF2 are less sure here. Its own record lists a doubt.", "r²SCAN+rVV10": -0.52, "rev-vdW-DF2": -0.29, "RPBE": 1.04}, {"member": "FeF₃(01-12) at its fivefold site", "note": "[Fe with 1 acac] + Hacac → [Fe with 2 acac] + HF. acac is acetylacetonate. By a learned potential, the surface with 2 acac on its Fe atom and 2 F fewer is metastable by about 1.1 eV. HSE06-D3(BJ) is less sure here.", "r²SCAN+rVV10": 0.18, "HSE06-D3(BJ)": 0.36, "RPBE": 1.61}, {"member": "GaF₃(01-12) at its fivefold site", "note": "[Ga with 1 acac] + Hacac → [Ga with 2 acac] + HF. acac is acetylacetonate. By a learned potential, the surface with 2 acac on its Ga atom and 2 F fewer is metastable by about 1.2 eV.", "r²SCAN+rVV10": 0.09, "HSE06-D3(BJ)": 0.3, "rev-vdW-DF2": 0.37, "RPBE": 1.9, "ωB97M-V": -0.06}, {"member": "GaF₃(01-12) at its sixfold site", "note": "[Ga with 1 acac] + Hacac → [Ga with 2 acac] + HF. acac is acetylacetonate. By a learned potential, the surface with 2 acac on its Ga atom and 2 F fewer is metastable by about 0.6 eV.", "r²SCAN+rVV10": -0.46, "rev-vdW-DF2": -0.18, "RPBE": 1.35, "ωB97M-V": -0.57}, {"member": "GaF₃(01-12) with one added GaF₃ unit", "note": "[Ga with 1 acac] + Hacac → [Ga with 2 acac] + HF. acac is acetylacetonate.", "r²SCAN+rVV10": -0.76, "RPBE": -0.63, "ωB97M-V": -0.88}, {"member": "HfF₄(-111)", "note": "[Hf with 1 acac] + Hacac → [Hf with 2 acac] + HF. acac is acetylacetonate. This slab ends otherwise than ZrF₄'s of the same face, with two terminal F on the site for one, so their difference isn't the element's.", "r²SCAN+rVV10": -0.46, "HSE06-D3(BJ)": -0.5, "rev-vdW-DF2": -0.31, "RPBE": 0.52, "ωB97M-V": -0.57}, {"member": "HfF₄(100)", "note": "[Hf with 1 acac] + Hacac → [Hf with 2 acac] + HF. acac is acetylacetonate. Its own record lists a doubt.", "r²SCAN+rVV10": -0.5, "HSE06-D3(BJ)": -0.46, "rev-vdW-DF2": -0.22, "RPBE": 1.15, "ωB97M-V": -0.63}, {"member": "HfF₄(100) with one added HfF₄ unit", "note": "[Hf with 1 acac] + Hacac → [Hf with 2 acac] + HF. It starts from a rebuilt surface, 0.09 eV below the prepared one in r²SCAN+rVV10, in which the Hf atom has 6 F as neighbours. HSE06-D3(BJ), rev-vdW-DF2 and above all RPBE put the prepared surface below the rebuilt one, which shifts their values wherever only one side is rebuilt. With 2 acac, 1 of the surface's own F has gone to a new site, and that state's energy includes this, on which the methods can differ much. acac is acetylacetonate.", "r²SCAN+rVV10": -0.49, "HSE06-D3(BJ)": -0.42, "rev-vdW-DF2": -0.26, "RPBE": 0.68, "ωB97M-V": -0.62}, {"member": "InF₃(01-12)", "note": "[In with 1 acac] + Hacac → [In with 2 acac] + HF. With 2 acac, 1 of the surface's own F has gone to a new site, and that state's energy includes this, on which the methods can differ much. acac is acetylacetonate. By a learned potential, the surface with 2 acac on its In atom and 2 F fewer is metastable by about 0.6 eV. Its own record lists a doubt.", "r²SCAN+rVV10": 0.08, "HSE06-D3(BJ)": 0.06, "rev-vdW-DF2": 0.14, "RPBE": 1.22, "ωB97M-V": -0.02}, {"member": "LaF₃(0001)", "note": "[La with 1 acac] + Hacac → [La with 2 acac] + HF. acac is acetylacetonate.", "r²SCAN+rVV10": 0.06, "HSE06-D3(BJ)": -0.11, "rev-vdW-DF2": 0.16, "ωB97M-V": -0.1}, {"member": "MgF₂(110)", "note": "[Mg with 1 acac] + Hacac → [Mg with 2 acac] + HF. acac is acetylacetonate. By a learned potential, the surface with 2 acac on its Mg atom and 2 F fewer is metastable by about 1.1 eV.", "r²SCAN+rVV10": 0.22, "HSE06-D3(BJ)": 0.22, "rev-vdW-DF2": 0.3, "RPBE": 1.34, "ωB97M-V": 0.08}, {"member": "NiF₂(110)", "note": "[Ni with 1 acac] + Hacac → [Ni with 2 acac] + HF. With 2 acac, a form with a ligand on a neighbouring atom may lie lower. acac is acetylacetonate. rev-vdW-DF2 is less sure here.", "HSE06-D3(BJ)": 0.02, "RPBE": 1.45}, {"member": "ScF₃(100) at its fivefold site", "note": "[Sc with 1 acac] + Hacac → [Sc with 2 acac] + HF. acac is acetylacetonate. By a learned potential, the surface with 2 acac on its Sc atom and 2 F fewer is metastable by about 0.9 eV. Its own record lists a doubt.", "r²SCAN+rVV10": 0.07, "HSE06-D3(BJ)": 0.36, "rev-vdW-DF2": 0.41, "RPBE": 1.9, "ωB97M-V": 0.0}, {"member": "ScF₃(100) at its sixfold site", "note": "[Sc with 1 acac] + Hacac → [Sc with 2 acac] + HF. acac is acetylacetonate. By a learned potential, the surface with 2 acac on its Sc atom and 2 F fewer is metastable by about 0.8 eV. Its own record lists a doubt.", "r²SCAN+rVV10": 0.1, "HSE06-D3(BJ)": 0.14, "RPBE": 1.27, "ωB97M-V": -0.01}, {"member": "SnF₄(001)", "note": "[Sn with 1 acac] + Hacac → [Sn with 2 acac] + HF. acac is acetylacetonate.", "r²SCAN+rVV10": 0.12, "HSE06-D3(BJ)": 0.17, "rev-vdW-DF2": -0.2, "RPBE": 0.22}, {"member": "SrF₂(111)", "note": "[Sr with 1 acac] + Hacac → [Sr with 2 acac] + HF. acac is acetylacetonate. Its own record lists a doubt.", "r²SCAN+rVV10": 0.2, "RPBE": 1.41, "ωB97M-V": 0.13}, {"member": "YF₃(010)", "note": "[Y with 1 acac] + Hacac → [Y with 2 acac] + HF. acac is acetylacetonate.", "r²SCAN+rVV10": 0.08, "HSE06-D3(BJ)": 0.03, "RPBE": 1.21, "ωB97M-V": -0.07}, {"member": "YF₃(010) with one added YF₃ unit", "note": "[Y with 1 acac] + Hacac → [Y with 2 acac] + HF. acac is acetylacetonate.", "r²SCAN+rVV10": -0.06, "HSE06-D3(BJ)": -0.13, "rev-vdW-DF2": 0.08, "RPBE": 1.09, "ωB97M-V": -0.23}, {"member": "ZnF₂(101)", "note": "[Zn with 1 acac] + Hacac → [Zn with 2 acac] + HF. acac is acetylacetonate. By a learned potential, the surface with 2 acac on its Zn atom and 2 F fewer is metastable by about 0.4 eV.", "r²SCAN+rVV10": -0.22, "HSE06-D3(BJ)": -0.14, "rev-vdW-DF2": -0.08, "RPBE": 1.06, "ωB97M-V": -0.29}, {"member": "ZnF₂(110)", "note": "[Zn with 1 acac] + Hacac → [Zn with 2 acac] + HF. With 2 acac, 1 of the surface's own F has gone to a new site, and that state's energy includes this, on which the methods can differ much. acac is acetylacetonate.", "r²SCAN+rVV10": -0.13, "HSE06-D3(BJ)": 0.02, "rev-vdW-DF2": 0.01, "RPBE": 1.46}, {"member": "ZnF₂(110) with one added ZnF₂ unit", "note": "[Zn with 1 acac] + Hacac → [Zn with 2 acac] + HF. With 2 acac, the Zn atom has moved 3.0 Å from its site. acac is acetylacetonate.", "HSE06-D3(BJ)": -0.4, "RPBE": 0.93, "ωB97M-V": -0.57}, {"member": "amorphous AlF₃", "note": "[Al with 1 acac] + Hacac → [Al with 2 acac] + HF. With 2 acac, 1 of the surface's own F has gone to a new site, and that state's energy includes this, on which the methods can differ much. acac is acetylacetonate. Its own record lists a doubt.", "r²SCAN+rVV10": -0.58, "HSE06-D3(BJ)": -0.69, "rev-vdW-DF2": -0.49, "RPBE": 0.63, "ωB97M-V": -0.71}, {"member": "amorphous AlOF", "note": "No reliable value was found."}, {"member": "amorphous Al₂O₃ with 7.2 F per nm²", "note": "[Al with 1 acac] + Hacac → [Al with 2 acac] + HF. With 1 acac, the Al atom has moved 2.8 Å from its site. With 2 acac, the Al atom has moved 2.8 Å from its site. acac is acetylacetonate. The whole face can rebuild to a lower form. Its own record lists a doubt.", "r²SCAN+rVV10": -0.26, "rev-vdW-DF2": -0.06, "RPBE": 1.03, "ωB97M-V": -0.37}, {"member": "amorphous GaF₃", "note": "[Ga with 1 acac] + Hacac → [Ga with 2 acac] + HF. acac is acetylacetonate. By a learned potential, the surface with 2 acac on its Ga atom and 2 F fewer is metastable by about 0.3 eV. Its own record lists a doubt.", "r²SCAN+rVV10": -0.31, "HSE06-D3(BJ)": -0.16, "rev-vdW-DF2": -0.09, "RPBE": 1.16}, {"member": "amorphous HfF₄", "note": "[Hf with 1 acac] + Hacac → [Hf with 2 acac] + HF. acac is acetylacetonate. Its own record lists a doubt.", "r²SCAN+rVV10": -0.29, "HSE06-D3(BJ)": -0.22, "rev-vdW-DF2": -0.08, "RPBE": 1.3, "ωB97M-V": -0.5}, {"member": "amorphous HfOF₂", "note": "[Hf with 1 acac] + Hacac → [Hf with 2 acac] + HF. It starts from a rebuilt surface, 0.24 eV below the prepared one in r²SCAN+rVV10, in which the Hf atom has moved 2.1 Å and has 6 F and 1 O as neighbours. With 1 acac, 1 of the surface's own F has gone to a new site, and that state's energy includes this, on which the methods can differ much. With 2 acac, 1 of the surface's own F has gone to a new site, and that state's energy includes this, on which the methods can differ much. acac is acetylacetonate. Its own record lists a doubt.", "r²SCAN+rVV10": -0.42, "rev-vdW-DF2": -0.33, "ωB97M-V": -0.55}, {"member": "amorphous HfO₂ with 6.7 F per nm²", "note": "[Hf with 1 acac] + Hacac → [Hf with 2 acac] + HF. It starts from a rebuilt surface, 0.21 eV below the prepared one in r²SCAN+rVV10, in which the Hf atom has 5 F and 1 O as neighbours. An O and an F beside that atom have traded sites. With 1 acac, 1 of the surface's own F has gone to a new site, and that state's energy includes this, on which the methods can differ much. acac is acetylacetonate. The whole face can rebuild to a lower form. Its own record lists a doubt.", "r²SCAN+rVV10": -0.22, "rev-vdW-DF2": -0.23, "RPBE": 0.3, "ωB97M-V": -0.42}, {"member": "amorphous ZrF₄", "note": "[Zr with 1 acac] + Hacac → [Zr with 2 acac] + HF. acac is acetylacetonate. Its own record lists a doubt.", "r²SCAN+rVV10": -0.54, "HSE06-D3(BJ)": -0.5, "rev-vdW-DF2": -0.3, "RPBE": 1.06, "ωB97M-V": -0.63}, {"member": "fluorinated anatase TiO₂(101), with 10.3 F per nm²", "note": "[Ti with 1 acac] + Hacac → [Ti with 2 acac] + HF. acac is acetylacetonate. Its own record lists a doubt.", "r²SCAN+rVV10": 0.26, "HSE06-D3(BJ)": 0.31, "rev-vdW-DF2": 0.33, "RPBE": 1.3, "ωB97M-V": 0.22}, {"member": "fluorinated bixbyite In₂O₃(111), with 3.4 F per nm²", "note": "[In with 1 acac] + Hacac → [In with 2 acac] + HF. With 1 acac, 1 of the surface's own F has gone to a new site, and that state's energy includes this, on which the methods can differ much. With 2 acac, 2 of the surface's own F have gone to new sites, and that state's energy includes this, on which the methods can differ much. acac is acetylacetonate. By a learned potential, the surface with 2 acac on its In atom and 2 F fewer is metastable by about 0.6 eV.", "r²SCAN+rVV10": 0.22, "HSE06-D3(BJ)": 0.09, "rev-vdW-DF2": 0.42, "RPBE": 1.58, "ωB97M-V": 0.08}, {"member": "fluorinated bixbyite Y₂O₃(111), with 3.1 F per nm²", "note": "No reliable value was found."}, {"member": "fluorinated monoclinic HfO₂(-111), with 18.3 F per nm²", "note": "[Hf with 1 acac] + Hacac → [Hf with 2 acac] + HF. It starts from a rebuilt surface, 1.19 eV below the prepared one in r²SCAN+rVV10, in which the Hf atom has already come out onto the surface, 6.3 Å from its site, and has 6 F as neighbours. An O and an F have also traded sites 8 Å from that atom, which gives 0.2 eV of that gain. With 1 acac, 1 of the surface's own O has changed site. That state's energy includes this, on which the methods can differ much. With 2 acac, 1 of the surface's own O has changed site. That state's energy includes this, on which the methods can differ much. acac is acetylacetonate. The whole face can rebuild to a lower form. Its own record lists a doubt.", "r²SCAN+rVV10": -0.6, "HSE06-D3(BJ)": -0.74, "rev-vdW-DF2": -0.44, "RPBE": 0.4, "ωB97M-V": -0.69}, {"member": "fluorinated monoclinic ZrO₂(-111), with 18.0 F per nm²", "note": "[Zr with 1 acac] + Hacac → [Zr with 2 acac] + HF. It starts from a rebuilt surface, 0.85 eV below the prepared one in r²SCAN+rVV10, in which the Zr atom has already come out onto the surface, 6.4 Å from its site, and has 6 F as neighbours. An O and an F have also traded sites 8 Å from that atom, which gives 0.2 eV of that gain. With 1 acac, 1 of the surface's own O has changed site. That state's energy includes this, on which the methods can differ much. With 2 acac, 1 of the surface's own O has changed site. That state's energy includes this, on which the methods can differ much. acac is acetylacetonate. The whole face can rebuild to a lower form. Its own record lists a doubt.", "r²SCAN+rVV10": -0.57, "RPBE": 0.37}, {"member": "fluorinated rutile SnO₂(110), with 9.3 F per nm²", "note": "[Sn with 1 acac] + Hacac → [Sn with 2 acac] + HF. With 2 acac, 2 of the surface's own O have changed site. That state's energy includes this, on which the methods can differ much. With 2 acac, the Sn atom has moved 2.1 Å from its site, and is already partly removed. acac is acetylacetonate. Its own record lists a doubt.", "r²SCAN+rVV10": 0.33, "HSE06-D3(BJ)": 0.23, "RPBE": 0.59}, {"member": "fluorinated wurtzite ZnO(10-10), with 11.9 F per nm²", "note": "[Zn with 1 acac] + Hacac → [Zn with 2 acac] + HF. With 1 acac, 1 of the surface's own O has changed site. That state's energy includes this, on which the methods can differ much. With 2 acac, 1 of the surface's own F has gone to a new site, and that state's energy includes this, on which the methods can differ much. acac is acetylacetonate. The whole face can rebuild to a lower form. Its own record lists a doubt.", "HSE06-D3(BJ)": -0.1, "rev-vdW-DF2": 0.15, "RPBE": 1.6}, {"member": "fluorinated α-Al₂O₃(0001), with 10.2 F per nm²", "note": "[Al with 1 acac] + Hacac → [Al with 2 acac] + HF. It starts from a rebuilt surface, 0.97 eV below the prepared one in r²SCAN+rVV10, in which the Al atom has moved 5.5 Å and has 3 F and 3 O as neighbours. acac is acetylacetonate. Its own record lists a doubt.", "r²SCAN+rVV10": -0.47, "HSE06-D3(BJ)": -0.54, "rev-vdW-DF2": -0.33, "ωB97M-V": -0.63}, {"member": "fluorinated α-Al₂O₃(0001), with 15.3 F per nm²", "note": "[Al with 1 acac] + Hacac → [Al with 2 acac] + HF. With 2 acac, the Al atom has moved 3.1 Å from its site, and is already partly removed. acac is acetylacetonate. By a learned potential, the surface with 2 acac on its Al atom and 2 F fewer is metastable by about 0.6 eV. Its own record lists a doubt.", "r²SCAN+rVV10": 0.48, "RPBE": 0.08, "ωB97M-V": 0.41}, {"member": "fluorinated β-Ga₂O₃(010), with 11.6 F per nm²", "note": "[Ga with 1 acac] + Hacac → [Ga with 2 acac] + HF. acac is acetylacetonate. By a learned potential, the surface with 2 acac on its Ga atom and 2 F fewer is metastable by about 0.8 eV. The whole face can rebuild to a lower form.", "r²SCAN+rVV10": -0.25, "HSE06-D3(BJ)": -0.2, "rev-vdW-DF2": -0.05, "RPBE": 1.12, "ωB97M-V": -0.36}, {"member": "α-AlF₃(01-12) at its fivefold site", "note": "[Al with 1 acac] + Hacac → [Al with 2 acac] + HF. acac is acetylacetonate. By a learned potential, the surface with 2 acac on its Al atom and 2 F fewer is metastable by about 1.4 eV.", "HSE06-D3(BJ)": 0.41, "rev-vdW-DF2": 0.44, "RPBE": 1.91, "ωB97M-V": 0.08}, {"member": "α-AlF₃(01-12) at its sixfold site", "note": "[Al with 1 acac] + Hacac → [Al with 2 acac] + HF. acac is acetylacetonate. By a learned potential, the surface with 2 acac on its Al atom and 2 F fewer is metastable by about 1.1 eV.", "r²SCAN+rVV10": -0.09, "HSE06-D3(BJ)": 0.11, "rev-vdW-DF2": 0.11, "RPBE": 1.65, "ωB97M-V": -0.26}, {"member": "α-AlF₃(01-12) with one added AlF₃ unit", "note": "[Al with 1 acac] + Hacac → [Al with 2 acac] + HF. acac is acetylacetonate. By a learned potential, the surface with 2 acac on its Al atom and 2 F fewer is metastable by about 0.3 eV.", "r²SCAN+rVV10": -0.58, "HSE06-D3(BJ)": -0.76, "rev-vdW-DF2": -0.59, "RPBE": -0.62, "ωB97M-V": -0.64}, {"member": "α-AlF₃(11-20)", "note": "[Al with 1 acac] + Hacac → [Al with 2 acac] + HF. acac is acetylacetonate. By a learned potential, the surface with 2 acac on its Al atom and 2 F fewer is metastable by about 0.9 eV.", "r²SCAN+rVV10": -0.37, "HSE06-D3(BJ)": -0.34, "rev-vdW-DF2": -0.2, "RPBE": 0.87, "ωB97M-V": -0.47}, {"member": "β-PbF₂(111)", "note": "[Pb with 1 acac] + Hacac → [Pb with 2 acac] + HF. With 1 acac, 1 of the surface's own F has gone to a new site, and that state's energy includes this, on which the methods can differ much. With 2 acac, 1 of the surface's own F has gone to a new site, and that state's energy includes this, on which the methods can differ much. acac is acetylacetonate. With a first anionic ligand this site rebuilds locally, which in three cases gained only 0.1 to 0.2 eV in r²SCAN+rVV10. The other methods probably differ mostly over that, and not over the exchange. The vacancy rebuilds likewise. The whole face can rebuild to a lower form. Its own record lists a doubt.", "r²SCAN+rVV10": -0.02, "HSE06-D3(BJ)": -0.14, "rev-vdW-DF2": 0.03, "ωB97M-V": -0.14}, {"member": "β-ZrF₄(-111)", "note": "[Zr with 1 acac] + Hacac → [Zr with 2 acac] + HF. With 2 acac, the Zr atom has moved 3.2 Å from its site, and is already partly removed. acac is acetylacetonate.", "r²SCAN+rVV10": 0.01, "HSE06-D3(BJ)": -0.04, "rev-vdW-DF2": 0.01, "RPBE": 0.8, "ωB97M-V": -0.02}, {"member": "β-ZrF₄(100)", "note": "[Zr with 1 acac] + Hacac → [Zr with 2 acac] + HF. acac is acetylacetonate. Its own record lists a doubt.", "r²SCAN+rVV10": -0.4, "HSE06-D3(BJ)": -0.37, "rev-vdW-DF2": -0.13, "RPBE": 1.22}, {"member": "β-ZrF₄(100) with one added ZrF₄ unit", "note": "[Zr with 1 acac] + Hacac → [Zr with 2 acac] + HF. It starts from a rebuilt surface, 0.06 eV below the prepared one in r²SCAN+rVV10, in which the Zr atom has 6 F as neighbours. HSE06-D3(BJ), rev-vdW-DF2 and above all RPBE put the prepared surface below the rebuilt one, which shifts their values wherever only one side is rebuilt. With 2 acac, 1 of the surface's own F has gone to a new site, and that state's energy includes this, on which the methods can differ much. acac is acetylacetonate.", "r²SCAN+rVV10": -0.47, "HSE06-D3(BJ)": -0.43, "rev-vdW-DF2": -0.26, "RPBE": 0.65, "ωB97M-V": -0.59}]}, {"quantity": "the energy for the atom to leave with its ligands, in eV", "methods_and_checks": ["A model of a step in thermal atomic layer etching. Materials and reagents are varied systematically, so this pair needn't be a known or workable etch. Each value is the energy of its equation's right side less the left, so a large positive one is a very unfavourable step. What isn't in square brackets is a gas. Each gas is the one written molecule, though some would condense or form dimers, as those of Al and Ga do strongly. Plane-wave PAW DFT, with no zero-point terms. Learned potentials proposed the structures, r²SCAN+rVV10 converged them, and any other method is a single point on those. RPBE has no dispersion term, so can put a state that dispersion binds, as it does a large adsorbed molecule, far too high. This sort missed our check against the temperatures at which chlorosilanes and TiCl₄ begin to etch fluoride powders, which tests only an order. Over 17 cases, the energy of an atom's whole removal from one flat face in r²SCAN+rVV10 put 28 of 38 like pairs (74%) in the measured order, where the mark was 75% and chance gives 50%. Those cases rest on seven slabs, and no other ligand or sort of surface was tested. With two or more ligands on the atom, one search alone can miss a far lower form. "], "members": [{"member": "BaF₂(111)", "note": "[Ba with 2 acac] → [vacancy] + Ba(acac)₂.", "r²SCAN+rVV10": 5.14, "HSE06-D3(BJ)": 5.02, "rev-vdW-DF2": 4.53, "RPBE": 1.93, "ωB97M-V": 5.31}, {"member": "CaF₂(111)", "note": "[Ca with 2 acac] → [vacancy] + Ca(acac)₂. Its own record lists a doubt.", "r²SCAN+rVV10": 4.53, "HSE06-D3(BJ)": 4.58, "rev-vdW-DF2": 3.86, "RPBE": 1.49, "ωB97M-V": 4.61}, {"member": "CdF₂(111)", "note": "[Cd with 2 acac] → [vacancy] + Cd(acac)₂.", "r²SCAN+rVV10": 3.9, "HSE06-D3(BJ)": 3.4, "rev-vdW-DF2": 2.85, "RPBE": -0.12, "ωB97M-V": 3.81}, {"member": "CoF₂(110)", "note": "[Co with 2 acac] → [vacancy] + Co(acac)₂. With 2 acac, a form with a ligand on a neighbouring atom may lie lower. With 2 acac, 1 of the surface's own F has gone to a new site, and that state's energy includes this, on which the methods can differ much. In r²SCAN+rVV10 another spin of Co(acac)₂ lies within 0.3 eV, which the other methods didn't calculate and may prefer. In r²SCAN+rVV10 the vacancy can heal by 0.5 eV. HSE06-D3(BJ), RPBE and rev-vdW-DF2 are less sure here.", "r²SCAN+rVV10": 3.79, "HSE06-D3(BJ)": 3.23, "rev-vdW-DF2": 2.75, "RPBE": -0.62}, {"member": "CrF₃(01-12) at its fivefold site", "note": "[Cr with 2 acac] → [vacancy] + CrF(acac)₂. With 2 acac, 1 of the surface's own F has gone to a new site, and that state's energy includes this, on which the methods can differ much. By a learned potential, the surface with 2 acac on its Cr atom and 2 F fewer is metastable by about 1.2 eV. In r²SCAN+rVV10 the vacancy can heal by 1.5 eV. HSE06-D3(BJ) and rev-vdW-DF2 are less sure here. Its own record lists a doubt. ", "r²SCAN+rVV10": 6.68, "HSE06-D3(BJ)": 5.8, "rev-vdW-DF2": 5.33, "RPBE": 1.41}, {"member": "FeF₃(01-12) at its fivefold site", "note": "[Fe with 2 acac] → [vacancy] + FeF(acac)₂. By a learned potential, the surface with 2 acac on its Fe atom and 2 F fewer is metastable by about 1.1 eV. In r²SCAN+rVV10 the vacancy can heal by 0.5 eV. HSE06-D3(BJ) is less sure here.", "r²SCAN+rVV10": 4.56, "HSE06-D3(BJ)": 3.58, "rev-vdW-DF2": 3.39, "ωB97M-V": 4.58}, {"member": "GaF₃(01-12) at its fivefold site", "note": "[Ga with 2 acac] → [vacancy] + GaF(acac)₂. By a learned potential, the surface with 2 acac on its Ga atom and 2 F fewer is metastable by about 1.2 eV. In r²SCAN+rVV10 the vacancy can heal by 1.1 eV.", "r²SCAN+rVV10": 4.77, "HSE06-D3(BJ)": 4.04, "rev-vdW-DF2": 3.53, "RPBE": 0.11, "ωB97M-V": 4.76}, {"member": "GaF₃(01-12) at its sixfold site", "note": "[Ga with 2 acac] → [vacancy] + GaF(acac)₂. By a learned potential, the surface with 2 acac on its Ga atom and 2 F fewer is metastable by about 0.6 eV. In r²SCAN+rVV10 the vacancy can heal by 1.0 eV.", "r²SCAN+rVV10": 5.24, "HSE06-D3(BJ)": 4.45, "rev-vdW-DF2": 3.98, "RPBE": 0.43, "ωB97M-V": 5.1}, {"member": "GaF₃(01-12) with one added GaF₃ unit", "note": "[Ga with 2 acac] → [vacancy] + GaF(acac)₂.", "r²SCAN+rVV10": 3.53, "HSE06-D3(BJ)": 3.15, "rev-vdW-DF2": 2.83, "ωB97M-V": 3.48}, {"member": "HfF₄(-111)", "note": "[Hf with 2 acac] → [vacancy] + HfF₂(acac)₂. This slab ends otherwise than ZrF₄'s of the same face, with two terminal F on the site for one, so their difference isn't the element's.", "r²SCAN+rVV10": 3.72, "HSE06-D3(BJ)": 3.6, "rev-vdW-DF2": 2.98, "RPBE": 0.69, "ωB97M-V": 3.72}, {"member": "HfF₄(100)", "note": "[Hf with 2 acac] → [vacancy] + HfF₂(acac)₂. Its own record lists a doubt.", "r²SCAN+rVV10": 4.82, "HSE06-D3(BJ)": 4.36, "rev-vdW-DF2": 3.55, "RPBE": -0.08, "ωB97M-V": 4.91}, {"member": "HfF₄(100) with one added HfF₄ unit", "note": "[Hf with 2 acac] → [vacancy] + HfF₂(acac)₂. It starts from a rebuilt surface, 0.09 eV below the prepared one in r²SCAN+rVV10, in which the Hf atom has 6 F as neighbours. HSE06-D3(BJ), rev-vdW-DF2 and above all RPBE put the prepared surface below the rebuilt one, which shifts their values wherever only one side is rebuilt. With 2 acac, 1 of the surface's own F has gone to a new site, and that state's energy includes this, on which the methods can differ much.", "r²SCAN+rVV10": 3.13, "HSE06-D3(BJ)": 2.83, "rev-vdW-DF2": 2.38, "ωB97M-V": 3.19}, {"member": "InF₃(01-12)", "note": "[In with 2 acac] → [vacancy] + InF(acac)₂. With 2 acac, 1 of the surface's own F has gone to a new site, and that state's energy includes this, on which the methods can differ much. By a learned potential, the surface with 2 acac on its In atom and 2 F fewer is metastable by about 0.6 eV. Its own record lists a doubt.", "r²SCAN+rVV10": 3.84, "HSE06-D3(BJ)": 3.46, "rev-vdW-DF2": 2.98, "ωB97M-V": 3.75}, {"member": "LaF₃(0001)", "note": "[La with 2 acac] → [vacancy] + LaF(acac)₂.", "r²SCAN+rVV10": 5.66, "HSE06-D3(BJ)": 5.4, "rev-vdW-DF2": 4.61, "ωB97M-V": 5.89}, {"member": "MgF₂(110)", "note": "[Mg with 2 acac] → [vacancy] + Mg(acac)₂. By a learned potential, the surface with 2 acac on its Mg atom and 2 F fewer is metastable by about 1.1 eV. In r²SCAN+rVV10 the vacancy can heal by 1.0 eV.", "r²SCAN+rVV10": 4.75, "HSE06-D3(BJ)": 4.55, "rev-vdW-DF2": 4.0, "RPBE": 1.42, "ωB97M-V": 4.68}, {"member": "NiF₂(110)", "note": "[Ni with 2 acac] → [vacancy] + Ni(acac)₂. With 2 acac, a form with a ligand on a neighbouring atom may lie lower. In r²SCAN+rVV10 another spin of Ni(acac)₂ lies within 0.3 eV, which the other methods didn't calculate and may prefer. The Ni ion's spin changes, on which methods differ much. In r²SCAN+rVV10 the vacancy can heal by 0.9 eV. HSE06-D3(BJ) and rev-vdW-DF2 are less sure here.", "r²SCAN+rVV10": 4.64, "HSE06-D3(BJ)": 4.16, "rev-vdW-DF2": 2.77, "RPBE": -0.43}, {"member": "ScF₃(100) at its fivefold site", "note": "[Sc with 2 acac] → [vacancy] + ScF(acac)₂. By a learned potential, the surface with 2 acac on its Sc atom and 2 F fewer is metastable by about 0.9 eV. In r²SCAN+rVV10 the vacancy can heal by 0.5 eV. Its own record lists a doubt.", "r²SCAN+rVV10": 4.65, "HSE06-D3(BJ)": 4.86, "rev-vdW-DF2": 4.1, "RPBE": 2.16, "ωB97M-V": 4.76}, {"member": "ScF₃(100) at its sixfold site", "note": "[Sc with 2 acac] → [vacancy] + ScF(acac)₂. By a learned potential, the surface with 2 acac on its Sc atom and 2 F fewer is metastable by about 0.8 eV. Its own record lists a doubt.", "r²SCAN+rVV10": 4.15, "HSE06-D3(BJ)": 4.63, "rev-vdW-DF2": 3.84, "RPBE": 2.42, "ωB97M-V": 4.27}, {"member": "SnF₄(001)", "note": "[Sn with 2 acac] → [vacancy] + SnF₂(acac)₂.", "r²SCAN+rVV10": 4.0, "HSE06-D3(BJ)": 3.47, "rev-vdW-DF2": 3.26, "RPBE": 0.81}, {"member": "SrF₂(111)", "note": "[Sr with 2 acac] → [vacancy] + Sr(acac)₂. Its own record lists a doubt.", "r²SCAN+rVV10": 5.2, "HSE06-D3(BJ)": 5.05, "rev-vdW-DF2": 4.48, "ωB97M-V": 5.26}, {"member": "YF₃(010)", "note": "[Y with 2 acac] → [vacancy] + YF(acac)₂.", "r²SCAN+rVV10": 5.35, "HSE06-D3(BJ)": 4.84, "rev-vdW-DF2": 4.35, "RPBE": 0.8, "ωB97M-V": 5.56}, {"member": "YF₃(010) with one added YF₃ unit", "note": "[Y with 2 acac] → [vacancy] + YF(acac)₂.", "r²SCAN+rVV10": 2.81, "HSE06-D3(BJ)": 2.67, "rev-vdW-DF2": 2.2, "RPBE": 0.05, "ωB97M-V": 2.84}, {"member": "ZnF₂(101)", "note": "[Zn with 2 acac] → [vacancy] + Zn(acac)₂. By a learned potential, the surface with 2 acac on its Zn atom and 2 F fewer is metastable by about 0.4 eV.", "r²SCAN+rVV10": 3.35, "HSE06-D3(BJ)": 3.01, "rev-vdW-DF2": 2.67, "RPBE": 0.18, "ωB97M-V": 3.25}, {"member": "ZnF₂(110)", "note": "[Zn with 2 acac] → [vacancy] + Zn(acac)₂. With 2 acac, 1 of the surface's own F has gone to a new site, and that state's energy includes this, on which the methods can differ much. In r²SCAN+rVV10 the vacancy can heal by 0.7 eV.", "r²SCAN+rVV10": 3.49, "HSE06-D3(BJ)": 2.9, "rev-vdW-DF2": 2.54, "RPBE": -0.64, "ωB97M-V": 3.37}, {"member": "ZnF₂(110) with one added ZnF₂ unit", "note": "[Zn with 2 acac] → [vacancy] + Zn(acac)₂. With 2 acac, the Zn atom has moved 3.0 Å from its site.", "r²SCAN+rVV10": 2.9, "HSE06-D3(BJ)": 2.42, "rev-vdW-DF2": 2.11, "RPBE": -0.4, "ωB97M-V": 2.79}, {"member": "amorphous AlF₃", "note": "[Al with 2 acac] → [vacancy] + AlF(acac)₂. With 2 acac, 1 of the surface's own F has gone to a new site, and that state's energy includes this, on which the methods can differ much. Its own record lists a doubt.", "r²SCAN+rVV10": 4.33, "HSE06-D3(BJ)": 3.98, "rev-vdW-DF2": 3.69, "RPBE": 1.21, "ωB97M-V": 4.3}, {"member": "amorphous AlOF", "note": "No reliable value was found."}, {"member": "amorphous Al₂O₃ with 7.2 F per nm²", "note": "[Al with 2 acac] → [vacancy] + AlF(acac)₂. With 2 acac, the Al atom has moved 2.8 Å from its site. The whole face can rebuild to a lower form. Its own record lists a doubt.", "r²SCAN+rVV10": 3.43, "HSE06-D3(BJ)": 3.33, "rev-vdW-DF2": 2.93, "ωB97M-V": 3.51}, {"member": "amorphous GaF₃", "note": "[Ga with 2 acac] → [vacancy] + GaF(acac)₂. By a learned potential, the surface with 2 acac on its Ga atom and 2 F fewer is metastable by about 0.3 eV. In r²SCAN+rVV10 the vacancy can heal by 0.1 eV. Its own record lists a doubt.", "r²SCAN+rVV10": 3.26, "HSE06-D3(BJ)": 2.83, "rev-vdW-DF2": 2.55, "ωB97M-V": 3.22}, {"member": "amorphous HfF₄", "note": "[Hf with 2 acac] → [vacancy] + HfF₂(acac)₂. Its own record lists a doubt.", "r²SCAN+rVV10": 3.63, "HSE06-D3(BJ)": 3.38, "rev-vdW-DF2": 2.74, "ωB97M-V": 3.8}, {"member": "amorphous HfOF₂", "note": "[Hf with 2 acac] → [vacancy] + HfF₂(acac)₂. It starts from a rebuilt surface, 0.24 eV below the prepared one in r²SCAN+rVV10, in which the Hf atom has moved 2.1 Å and has 6 F and 1 O as neighbours. With 2 acac, 1 of the surface's own F has gone to a new site, and that state's energy includes this, on which the methods can differ much. Its own record lists a doubt.", "r²SCAN+rVV10": 3.99, "HSE06-D3(BJ)": 3.61, "rev-vdW-DF2": 3.02, "RPBE": -0.08, "ωB97M-V": 4.18}, {"member": "amorphous HfO₂ with 6.7 F per nm²", "note": "[Hf with 2 acac] → [vacancy] + HfF₂(acac)₂. It starts from a rebuilt surface, 0.21 eV below the prepared one in r²SCAN+rVV10, in which the Hf atom has 5 F and 1 O as neighbours. An O and an F beside that atom have traded sites. Around the vacancy, 1 of the surface's own O has changed site. That state's energy includes this, on which the methods can differ much. The whole face can rebuild to a lower form. Its own record lists a doubt.", "r²SCAN+rVV10": 4.6, "HSE06-D3(BJ)": 4.49, "rev-vdW-DF2": 3.64, "RPBE": 0.61, "ωB97M-V": 4.88}, {"member": "amorphous ZrF₄", "note": "[Zr with 2 acac] → [vacancy] + ZrF₂(acac)₂. Its own record lists a doubt.", "r²SCAN+rVV10": 3.8, "HSE06-D3(BJ)": 3.52, "rev-vdW-DF2": 2.96, "ωB97M-V": 3.81}, {"member": "fluorinated anatase TiO₂(101), with 10.3 F per nm²", "note": "[Ti with 2 acac] → [vacancy] + TiF₂(acac)₂. Around the vacancy, 1 of the surface's own O has changed site. That state's energy includes this, on which the methods can differ much. Its own record lists a doubt.", "r²SCAN+rVV10": 3.38, "HSE06-D3(BJ)": 3.41, "rev-vdW-DF2": 2.66, "RPBE": -0.29, "ωB97M-V": 3.33}, {"member": "fluorinated bixbyite In₂O₃(111), with 3.4 F per nm²", "note": "[In with 2 acac] → [vacancy] + InF(acac)₂. With 2 acac, 2 of the surface's own F have gone to new sites, and that state's energy includes this, on which the methods can differ much. By a learned potential, the surface with 2 acac on its In atom and 2 F fewer is metastable by about 0.6 eV.", "r²SCAN+rVV10": 5.4, "HSE06-D3(BJ)": 5.2, "rev-vdW-DF2": 4.23, "RPBE": 0.87, "ωB97M-V": 5.6}, {"member": "fluorinated bixbyite Y₂O₃(111), with 3.1 F per nm²", "note": "No reliable value was found."}, {"member": "fluorinated monoclinic HfO₂(-111), with 18.3 F per nm²", "note": "[Hf with 2 acac] → [vacancy] + HfF₂(acac)₂. It starts from a rebuilt surface, 1.19 eV below the prepared one in r²SCAN+rVV10, in which the Hf atom has already come out onto the surface, 6.3 Å from its site, and has 6 F as neighbours. An O and an F have also traded sites 8 Å from that atom, which gives 0.2 eV of that gain. With 2 acac, 1 of the surface's own O has changed site. That state's energy includes this, on which the methods can differ much. The whole face can rebuild to a lower form. Its own record lists a doubt.", "r²SCAN+rVV10": 3.89, "HSE06-D3(BJ)": 3.82, "rev-vdW-DF2": 3.0, "RPBE": 0.18, "ωB97M-V": 3.98}, {"member": "fluorinated monoclinic ZrO₂(-111), with 18.0 F per nm²", "note": "[Zr with 2 acac] → [vacancy] + ZrF₂(acac)₂. It starts from a rebuilt surface, 0.85 eV below the prepared one in r²SCAN+rVV10, in which the Zr atom has already come out onto the surface, 6.4 Å from its site, and has 6 F as neighbours. An O and an F have also traded sites 8 Å from that atom, which gives 0.2 eV of that gain. With 2 acac, 1 of the surface's own O has changed site. That state's energy includes this, on which the methods can differ much. The whole face can rebuild to a lower form. Its own record lists a doubt.", "r²SCAN+rVV10": 3.77, "HSE06-D3(BJ)": 3.83, "rev-vdW-DF2": 3.01, "ωB97M-V": 3.9}, {"member": "fluorinated rutile SnO₂(110), with 9.3 F per nm²", "note": "[Sn with 2 acac] → [vacancy] + SnF₂(acac)₂. With 2 acac, 2 of the surface's own O have changed site. That state's energy includes this, on which the methods can differ much. With 2 acac, the Sn atom has moved 2.1 Å from its site, and is already partly removed. Its own record lists a doubt.", "r²SCAN+rVV10": 4.54, "HSE06-D3(BJ)": 4.53, "rev-vdW-DF2": 3.56, "RPBE": 0.65, "ωB97M-V": 4.76}, {"member": "fluorinated wurtzite ZnO(10-10), with 11.9 F per nm²", "note": "[Zn with 2 acac] → [vacancy] + Zn(acac)₂. With 2 acac, 1 of the surface's own F has gone to a new site, and that state's energy includes this, on which the methods can differ much. Around the vacancy, 1 of the surface's own O has changed site. That state's energy includes this, on which the methods can differ much. The whole face can rebuild to a lower form. Its own record lists a doubt.", "r²SCAN+rVV10": 3.07, "HSE06-D3(BJ)": 2.64, "rev-vdW-DF2": 2.15, "RPBE": -1.11, "ωB97M-V": 3.05}, {"member": "fluorinated α-Al₂O₃(0001), with 10.2 F per nm²", "note": "[Al with 2 acac] → [vacancy] + AlF(acac)₂. It starts from a rebuilt surface, 0.97 eV below the prepared one in r²SCAN+rVV10, in which the Al atom has moved 5.5 Å and has 3 F and 3 O as neighbours. Its own record lists a doubt.", "r²SCAN+rVV10": 5.28, "HSE06-D3(BJ)": 5.32, "rev-vdW-DF2": 4.7, "RPBE": 2.26, "ωB97M-V": 5.32}, {"member": "fluorinated α-Al₂O₃(0001), with 15.3 F per nm²", "note": "[Al with 2 acac] → [vacancy] + AlF(acac)₂. With 2 acac, the Al atom has moved 3.1 Å from its site, and is already partly removed. By a learned potential, the surface with 2 acac on its Al atom and 2 F fewer is metastable by about 0.6 eV. Its own record lists a doubt.", "r²SCAN+rVV10": 2.06, "HSE06-D3(BJ)": 2.13, "rev-vdW-DF2": 1.76, "RPBE": 0.06, "ωB97M-V": 2.14}, {"member": "fluorinated β-Ga₂O₃(010), with 11.6 F per nm²", "note": "[Ga with 2 acac] → [vacancy] + GaF(acac)₂. By a learned potential, the surface with 2 acac on its Ga atom and 2 F fewer is metastable by about 0.8 eV. In r²SCAN+rVV10 the vacancy can heal by 1.2 eV. The whole face can rebuild to a lower form.", "r²SCAN+rVV10": 5.15, "HSE06-D3(BJ)": 4.57, "rev-vdW-DF2": 4.07, "RPBE": 0.75, "ωB97M-V": 5.21}, {"member": "α-AlF₃(01-12) at its fivefold site", "note": "[Al with 2 acac] → [vacancy] + AlF(acac)₂. By a learned potential, the surface with 2 acac on its Al atom and 2 F fewer is metastable by about 1.4 eV. In r²SCAN+rVV10 the vacancy can heal by 0.7 eV.", "r²SCAN+rVV10": 5.58, "HSE06-D3(BJ)": 4.92, "rev-vdW-DF2": 4.48, "RPBE": 1.01, "ωB97M-V": 5.52}, {"member": "α-AlF₃(01-12) at its sixfold site", "note": "[Al with 2 acac] → [vacancy] + AlF(acac)₂. By a learned potential, the surface with 2 acac on its Al atom and 2 F fewer is metastable by about 1.1 eV. In r²SCAN+rVV10 the vacancy can heal by 0.8 eV.", "r²SCAN+rVV10": 5.99, "HSE06-D3(BJ)": 5.32, "rev-vdW-DF2": 4.89, "RPBE": 1.39, "ωB97M-V": 5.93}, {"member": "α-AlF₃(01-12) with one added AlF₃ unit", "note": "[Al with 2 acac] → [vacancy] + AlF(acac)₂. By a learned potential, the surface with 2 acac on its Al atom and 2 F fewer is metastable by about 0.3 eV.", "r²SCAN+rVV10": 3.78, "HSE06-D3(BJ)": 3.52, "rev-vdW-DF2": 3.2, "RPBE": 1.4, "ωB97M-V": 3.71}, {"member": "α-AlF₃(11-20)", "note": "[Al with 2 acac] → [vacancy] + AlF(acac)₂. By a learned potential, the surface with 2 acac on its Al atom and 2 F fewer is metastable by about 0.9 eV. In r²SCAN+rVV10 the vacancy can heal by 0.9 eV.", "r²SCAN+rVV10": 5.05, "HSE06-D3(BJ)": 4.67, "rev-vdW-DF2": 4.16, "RPBE": 1.47, "ωB97M-V": 4.93}, {"member": "β-PbF₂(111)", "note": "[Pb with 2 acac] → [vacancy] + Pb(acac)₂. With 2 acac, 1 of the surface's own F has gone to a new site, and that state's energy includes this, on which the methods can differ much. With a first anionic ligand this site rebuilds locally, which in three cases gained only 0.1 to 0.2 eV in r²SCAN+rVV10. The other methods probably differ mostly over that, and not over the exchange. The vacancy rebuilds likewise. The whole face can rebuild to a lower form. Its own record lists a doubt.", "r²SCAN+rVV10": 2.63, "HSE06-D3(BJ)": 2.91, "rev-vdW-DF2": 2.65, "ωB97M-V": 2.76}, {"member": "β-ZrF₄(-111)", "note": "[Zr with 2 acac] → [vacancy] + ZrF₂(acac)₂. With 2 acac, the Zr atom has moved 3.2 Å from its site, and is already partly removed.", "r²SCAN+rVV10": 2.71, "HSE06-D3(BJ)": 2.46, "rev-vdW-DF2": 2.03, "ωB97M-V": 2.64}, {"member": "β-ZrF₄(100)", "note": "[Zr with 2 acac] → [vacancy] + ZrF₂(acac)₂. Its own record lists a doubt.", "r²SCAN+rVV10": 4.51, "HSE06-D3(BJ)": 4.14, "rev-vdW-DF2": 3.33, "RPBE": -0.3, "ωB97M-V": 4.59}, {"member": "β-ZrF₄(100) with one added ZrF₄ unit", "note": "[Zr with 2 acac] → [vacancy] + ZrF₂(acac)₂. It starts from a rebuilt surface, 0.06 eV below the prepared one in r²SCAN+rVV10, in which the Zr atom has 6 F as neighbours. HSE06-D3(BJ), rev-vdW-DF2 and above all RPBE put the prepared surface below the rebuilt one, which shifts their values wherever only one side is rebuilt. With 2 acac, 1 of the surface's own F has gone to a new site, and that state's energy includes this, on which the methods can differ much.", "r²SCAN+rVV10": 2.97, "HSE06-D3(BJ)": 2.72, "rev-vdW-DF2": 2.27, "RPBE": 0.11, "ωB97M-V": 3.0}]}, {"quantity": "the energy of the whole removal from this site, in eV", "methods_and_checks": ["A model of a step in thermal atomic layer etching. Materials and reagents are varied systematically, so this pair needn't be a known or workable etch. Each value is the energy of its equation's right side less the left, so a large positive one is a very unfavourable step. What isn't in square brackets is a gas. Each gas is the one written molecule, though some would condense or form dimers, as those of Al and Ga do strongly. Plane-wave PAW DFT, with no zero-point terms. Learned potentials proposed the structures, r²SCAN+rVV10 converged them, and any other method is a single point on those. RPBE has no dispersion term, so can put a state that dispersion binds, as it does a large adsorbed molecule, far too high. This sort missed our check against the temperatures at which chlorosilanes and TiCl₄ begin to etch fluoride powders, which tests only an order. Over 17 cases, the energy of an atom's whole removal from one flat face in r²SCAN+rVV10 put 28 of 38 like pairs (74%) in the measured order, where the mark was 75% and chance gives 50%. Those cases rest on seven slabs, and no other ligand or sort of surface was tested. With two or more ligands on the atom, one search alone can miss a far lower form. "], "members": [{"member": "BaF₂(111)", "note": "[surface] + 2 Hacac → [vacancy] + Ba(acac)₂ + 2 HF.", "r²SCAN+rVV10": 5.53, "HSE06-D3(BJ)": 5.3, "rev-vdW-DF2": 5.18, "RPBE": 4.09, "ωB97M-V": 5.5}, {"member": "CaF₂(111)", "note": "[surface] + 2 Hacac → [vacancy] + Ca(acac)₂ + 2 HF. Its own record lists a doubt.", "r²SCAN+rVV10": 5.39, "HSE06-D3(BJ)": 5.19, "rev-vdW-DF2": 4.93, "RPBE": 3.87, "ωB97M-V": 5.33}, {"member": "CdF₂(111)", "note": "[surface] + 2 Hacac → [vacancy] + Cd(acac)₂ + 2 HF.", "r²SCAN+rVV10": 3.96, "HSE06-D3(BJ)": 3.37, "rev-vdW-DF2": 3.24, "RPBE": 2.09, "ωB97M-V": 3.77}, {"member": "CoF₂(110)", "note": "[surface] + 2 Hacac → [vacancy] + Co(acac)₂ + 2 HF. In r²SCAN+rVV10 another spin of Co(acac)₂ lies within 0.3 eV, which the other methods didn't calculate and may prefer. In r²SCAN+rVV10 the vacancy can heal by 0.5 eV. HSE06-D3(BJ), RPBE and rev-vdW-DF2 are less sure here.", "r²SCAN+rVV10": 2.86, "HSE06-D3(BJ)": 2.63, "rev-vdW-DF2": 1.94, "RPBE": 0.9}, {"member": "CrF₃(01-12) at its fivefold site", "note": "[surface] + 2 Hacac → [vacancy] + CrF(acac)₂ + 2 HF. In r²SCAN+rVV10 the vacancy can heal by 1.5 eV. HSE06-D3(BJ) and rev-vdW-DF2 are less sure here. Its own record lists a doubt. ", "r²SCAN+rVV10": 4.59, "HSE06-D3(BJ)": 4.37, "rev-vdW-DF2": 3.67, "RPBE": 2.41}, {"member": "FeF₃(01-12) at its fivefold site", "note": "[surface] + 2 Hacac → [vacancy] + FeF(acac)₂ + 2 HF. In r²SCAN+rVV10 the vacancy can heal by 0.5 eV. HSE06-D3(BJ) is less sure here.", "r²SCAN+rVV10": 3.67, "HSE06-D3(BJ)": 3.2, "rev-vdW-DF2": 2.93, "RPBE": 1.96, "ωB97M-V": 3.61}, {"member": "GaF₃(01-12) at its fivefold site", "note": "[surface] + 2 Hacac → [vacancy] + GaF(acac)₂ + 2 HF. In r²SCAN+rVV10 the vacancy can heal by 1.1 eV.", "r²SCAN+rVV10": 3.63, "HSE06-D3(BJ)": 3.17, "rev-vdW-DF2": 2.89, "RPBE": 1.84, "ωB97M-V": 3.37}, {"member": "GaF₃(01-12) at its sixfold site", "note": "[surface] + 2 Hacac → [vacancy] + GaF(acac)₂ + 2 HF. In r²SCAN+rVV10 the vacancy can heal by 1.0 eV.", "r²SCAN+rVV10": 3.54, "HSE06-D3(BJ)": 3.05, "rev-vdW-DF2": 2.79, "RPBE": 1.61, "ωB97M-V": 3.21}, {"member": "GaF₃(01-12) with one added GaF₃ unit", "note": "[surface] + 2 Hacac → [vacancy] + GaF(acac)₂ + 2 HF.", "r²SCAN+rVV10": 1.87, "HSE06-D3(BJ)": 1.43, "rev-vdW-DF2": 1.32, "RPBE": 0.5, "ωB97M-V": 1.62}, {"member": "HfF₄(-111)", "note": "[surface] + 2 Hacac → [vacancy] + HfF₂(acac)₂ + 2 HF. This slab ends otherwise than ZrF₄'s of the same face, with two terminal F on the site for one, so their difference isn't the element's.", "r²SCAN+rVV10": 2.38, "HSE06-D3(BJ)": 2.24, "rev-vdW-DF2": 2.0, "RPBE": 1.34, "ωB97M-V": 2.19}, {"member": "HfF₄(100)", "note": "[surface] + 2 Hacac → [vacancy] + HfF₂(acac)₂ + 2 HF. Its own record lists a doubt.", "r²SCAN+rVV10": 3.07, "HSE06-D3(BJ)": 2.67, "rev-vdW-DF2": 2.34, "RPBE": 0.99, "ωB97M-V": 2.93}, {"member": "HfF₄(100) with one added HfF₄ unit", "note": "[surface] + 2 Hacac → [vacancy] + HfF₂(acac)₂ + 2 HF. It starts from a rebuilt surface, 0.09 eV below the prepared one in r²SCAN+rVV10, in which the Hf atom has 6 F as neighbours. HSE06-D3(BJ), rev-vdW-DF2 and above all RPBE put the prepared surface below the rebuilt one, which shifts their values wherever only one side is rebuilt.", "r²SCAN+rVV10": 1.63, "HSE06-D3(BJ)": 1.05, "RPBE": -0.6, "ωB97M-V": 1.51}, {"member": "InF₃(01-12)", "note": "[surface] + 2 Hacac → [vacancy] + InF(acac)₂ + 2 HF. Its own record lists a doubt.", "r²SCAN+rVV10": 3.51, "HSE06-D3(BJ)": 3.11, "rev-vdW-DF2": 2.8, "RPBE": 1.8, "ωB97M-V": 3.25}, {"member": "LaF₃(0001)", "note": "[surface] + 2 Hacac → [vacancy] + LaF(acac)₂ + 2 HF.", "r²SCAN+rVV10": 5.69, "HSE06-D3(BJ)": 5.13, "rev-vdW-DF2": 4.84, "RPBE": 2.82, "ωB97M-V": 5.66}, {"member": "MgF₂(110)", "note": "[surface] + 2 Hacac → [vacancy] + Mg(acac)₂ + 2 HF. In r²SCAN+rVV10 the vacancy can heal by 1.0 eV.", "r²SCAN+rVV10": 4.62, "HSE06-D3(BJ)": 4.32, "rev-vdW-DF2": 4.08, "RPBE": 3.16, "ωB97M-V": 4.32}, {"member": "NiF₂(110)", "note": "[surface] + 2 Hacac → [vacancy] + Ni(acac)₂ + 2 HF. In r²SCAN+rVV10 another spin of Ni(acac)₂ lies within 0.3 eV, which the other methods didn't calculate and may prefer. The Ni ion's spin changes, on which methods differ much. In r²SCAN+rVV10 the vacancy can heal by 0.9 eV. HSE06-D3(BJ) and rev-vdW-DF2 are less sure here.", "r²SCAN+rVV10": 3.64, "HSE06-D3(BJ)": 3.55, "rev-vdW-DF2": 1.97, "RPBE": 1.22, "ωB97M-V": 3.89}, {"member": "ScF₃(100) at its fivefold site", "note": "[surface] + 2 Hacac → [vacancy] + ScF(acac)₂ + 2 HF. In r²SCAN+rVV10 the vacancy can heal by 0.5 eV. Its own record lists a doubt.", "r²SCAN+rVV10": 3.84, "HSE06-D3(BJ)": 4.29, "rev-vdW-DF2": 3.79, "RPBE": 3.91, "ωB97M-V": 3.76}, {"member": "ScF₃(100) at its sixfold site", "note": "[surface] + 2 Hacac → [vacancy] + ScF(acac)₂ + 2 HF. Its own record lists a doubt.", "r²SCAN+rVV10": 3.37, "HSE06-D3(BJ)": 3.84, "rev-vdW-DF2": 3.35, "RPBE": 3.54, "ωB97M-V": 3.27}, {"member": "SnF₄(001)", "note": "[surface] + 2 Hacac → [vacancy] + SnF₂(acac)₂ + 2 HF.", "r²SCAN+rVV10": 3.51, "HSE06-D3(BJ)": 3.11, "rev-vdW-DF2": 2.52, "RPBE": 1.22, "ωB97M-V": 3.23}, {"member": "SrF₂(111)", "note": "[surface] + 2 Hacac → [vacancy] + Sr(acac)₂ + 2 HF. Its own record lists a doubt.", "r²SCAN+rVV10": 5.81, "HSE06-D3(BJ)": 5.57, "rev-vdW-DF2": 5.4, "RPBE": 4.34, "ωB97M-V": 5.71}, {"member": "YF₃(010)", "note": "[surface] + 2 Hacac → [vacancy] + YF(acac)₂ + 2 HF.", "r²SCAN+rVV10": 5.35, "HSE06-D3(BJ)": 4.7, "rev-vdW-DF2": 4.55, "RPBE": 2.76, "ωB97M-V": 5.3}, {"member": "YF₃(010) with one added YF₃ unit", "note": "[surface] + 2 Hacac → [vacancy] + YF(acac)₂ + 2 HF.", "r²SCAN+rVV10": 2.28, "HSE06-D3(BJ)": 2.06, "rev-vdW-DF2": 1.95, "RPBE": 1.17, "ωB97M-V": 2.06}, {"member": "ZnF₂(101)", "note": "[surface] + 2 Hacac → [vacancy] + Zn(acac)₂ + 2 HF.", "r²SCAN+rVV10": 2.62, "HSE06-D3(BJ)": 2.39, "rev-vdW-DF2": 2.2, "RPBE": 1.53, "ωB97M-V": 2.44}, {"member": "ZnF₂(110)", "note": "[surface] + 2 Hacac → [vacancy] + Zn(acac)₂ + 2 HF. In r²SCAN+rVV10 the vacancy can heal by 0.7 eV.", "r²SCAN+rVV10": 2.92, "HSE06-D3(BJ)": 2.49, "rev-vdW-DF2": 2.3, "RPBE": 1.3, "ωB97M-V": 2.69}, {"member": "ZnF₂(110) with one added ZnF₂ unit", "note": "[surface] + 2 Hacac → [vacancy] + Zn(acac)₂ + 2 HF.", "r²SCAN+rVV10": 1.46, "HSE06-D3(BJ)": 1.06, "rev-vdW-DF2": 0.99, "RPBE": 0.2, "ωB97M-V": 1.24}, {"member": "amorphous AlF₃", "note": "[surface] + 2 Hacac → [vacancy] + AlF(acac)₂ + 2 HF. Its own record lists a doubt.", "r²SCAN+rVV10": 3.28, "HSE06-D3(BJ)": 2.83, "rev-vdW-DF2": 2.82, "RPBE": 1.91, "ωB97M-V": 3.02}, {"member": "amorphous AlOF", "note": "[surface] + 2 Hacac → [vacancy] + AlF(acac)₂ + 2 HF. It starts from a rebuilt surface, 0.21 eV below the prepared one in r²SCAN+rVV10, in which the Al atom has 4 F and 2 O as neighbours. An O and an F have also traded sites about 5 Å from that atom, which gives 0.05 eV of that gain. Around the vacancy, 1 of the surface's own O has changed site. That state's energy includes this, on which the methods can differ much. In r²SCAN+rVV10 the vacancy can heal by 0.8 eV. Its own record lists a doubt.", "r²SCAN+rVV10": 4.46, "HSE06-D3(BJ)": 4.14, "rev-vdW-DF2": 3.72, "RPBE": 2.28, "ωB97M-V": 4.23}, {"member": "amorphous Al₂O₃ with 7.2 F per nm²", "note": "[surface] + 2 Hacac → [vacancy] + AlF(acac)₂ + 2 HF. The whole face can rebuild to a lower form. Its own record lists a doubt.", "r²SCAN+rVV10": 2.21, "HSE06-D3(BJ)": 2.11, "rev-vdW-DF2": 1.89, "RPBE": 1.24, "ωB97M-V": 1.98}, {"member": "amorphous GaF₃", "note": "[surface] + 2 Hacac → [vacancy] + GaF(acac)₂ + 2 HF. In r²SCAN+rVV10 the vacancy can heal by 0.1 eV. Its own record lists a doubt.", "r²SCAN+rVV10": 1.97, "HSE06-D3(BJ)": 1.72, "rev-vdW-DF2": 1.62, "RPBE": 1.24, "ωB97M-V": 1.8}, {"member": "amorphous HfF₄", "note": "[surface] + 2 Hacac → [vacancy] + HfF₂(acac)₂ + 2 HF. Its own record lists a doubt.", "r²SCAN+rVV10": 2.42, "HSE06-D3(BJ)": 2.17, "rev-vdW-DF2": 1.88, "ωB97M-V": 2.3}, {"member": "amorphous HfOF₂", "note": "[surface] + 2 Hacac → [vacancy] + HfF₂(acac)₂ + 2 HF. It starts from a rebuilt surface, 0.24 eV below the prepared one in r²SCAN+rVV10, in which the Hf atom has moved 2.1 Å and has 6 F and 1 O as neighbours. Its own record lists a doubt.", "r²SCAN+rVV10": 2.61, "HSE06-D3(BJ)": 2.09, "rev-vdW-DF2": 1.9, "RPBE": 0.4, "ωB97M-V": 2.53}, {"member": "amorphous HfO₂ with 6.7 F per nm²", "note": "[surface] + 2 Hacac → [vacancy] + HfF₂(acac)₂ + 2 HF. It starts from a rebuilt surface, 0.21 eV below the prepared one in r²SCAN+rVV10, in which the Hf atom has 5 F and 1 O as neighbours. An O and an F beside that atom have traded sites. Around the vacancy, 1 of the surface's own O has changed site. That state's energy includes this, on which the methods can differ much. The whole face can rebuild to a lower form. Its own record lists a doubt.", "r²SCAN+rVV10": 3.95, "HSE06-D3(BJ)": 3.71, "rev-vdW-DF2": 3.28, "RPBE": 2.15, "ωB97M-V": 3.9}, {"member": "amorphous ZrF₄", "note": "[surface] + 2 Hacac → [vacancy] + ZrF₂(acac)₂ + 2 HF. Its own record lists a doubt.", "r²SCAN+rVV10": 2.54, "HSE06-D3(BJ)": 2.31, "rev-vdW-DF2": 2.15, "ωB97M-V": 2.37}, {"member": "fluorinated anatase TiO₂(101), with 10.3 F per nm²", "note": "[surface] + 2 Hacac → [vacancy] + TiF₂(acac)₂ + 2 HF. Around the vacancy, 1 of the surface's own O has changed site. That state's energy includes this, on which the methods can differ much. Its own record lists a doubt.", "r²SCAN+rVV10": 3.42, "HSE06-D3(BJ)": 3.5, "rev-vdW-DF2": 2.9, "RPBE": 1.83, "ωB97M-V": 3.33}, {"member": "fluorinated bixbyite In₂O₃(111), with 3.4 F per nm²", "note": "[surface] + 2 Hacac → [vacancy] + InF(acac)₂ + 2 HF.", "r²SCAN+rVV10": 5.3, "HSE06-D3(BJ)": 4.87, "rev-vdW-DF2": 4.49, "RPBE": 3.19, "ωB97M-V": 5.26}, {"member": "fluorinated bixbyite Y₂O₃(111), with 3.1 F per nm²", "note": "[surface] + 2 Hacac → [vacancy] + YF(acac)₂ + 2 HF.", "r²SCAN+rVV10": 7.35, "HSE06-D3(BJ)": 7.04, "rev-vdW-DF2": 6.62, "RPBE": 5.09, "ωB97M-V": 7.48}, {"member": "fluorinated monoclinic HfO₂(-111), with 18.3 F per nm²", "note": "[surface] + 2 Hacac → [vacancy] + HfF₂(acac)₂ + 2 HF. It starts from a rebuilt surface, 1.19 eV below the prepared one in r²SCAN+rVV10, in which the Hf atom has already come out onto the surface, 6.3 Å from its site, and has 6 F as neighbours. An O and an F have also traded sites 8 Å from that atom, which gives 0.2 eV of that gain. The whole face can rebuild to a lower form. Its own record lists a doubt.", "r²SCAN+rVV10": 2.2, "HSE06-D3(BJ)": 2.03, "rev-vdW-DF2": 1.84, "RPBE": 1.21, "ωB97M-V": 2.11}, {"member": "fluorinated monoclinic ZrO₂(-111), with 18.0 F per nm²", "note": "[surface] + 2 Hacac → [vacancy] + ZrF₂(acac)₂ + 2 HF. It starts from a rebuilt surface, 0.85 eV below the prepared one in r²SCAN+rVV10, in which the Zr atom has already come out onto the surface, 6.4 Å from its site, and has 6 F as neighbours. An O and an F have also traded sites 8 Å from that atom, which gives 0.2 eV of that gain. The whole face can rebuild to a lower form. Its own record lists a doubt.", "r²SCAN+rVV10": 2.22, "HSE06-D3(BJ)": 2.04, "rev-vdW-DF2": 1.86, "RPBE": 1.2, "ωB97M-V": 2.1}, {"member": "fluorinated rutile SnO₂(110), with 9.3 F per nm²", "note": "[surface] + 2 Hacac → [vacancy] + SnF₂(acac)₂ + 2 HF. Its own record lists a doubt.", "r²SCAN+rVV10": 4.91, "HSE06-D3(BJ)": 4.81, "rev-vdW-DF2": 3.93, "RPBE": 2.42, "ωB97M-V": 4.92}, {"member": "fluorinated wurtzite ZnO(10-10), with 11.9 F per nm²", "note": "[surface] + 2 Hacac → [vacancy] + Zn(acac)₂ + 2 HF. Around the vacancy, 1 of the surface's own O has changed site. That state's energy includes this, on which the methods can differ much. The whole face can rebuild to a lower form. Its own record lists a doubt.", "r²SCAN+rVV10": 1.66, "HSE06-D3(BJ)": 1.49, "rev-vdW-DF2": 1.42, "RPBE": 0.88, "ωB97M-V": 1.51}, {"member": "fluorinated α-Al₂O₃(0001), with 10.2 F per nm²", "note": "[surface] + 2 Hacac → [vacancy] + AlF(acac)₂ + 2 HF. It starts from a rebuilt surface, 0.97 eV below the prepared one in r²SCAN+rVV10, in which the Al atom has moved 5.5 Å and has 3 F and 3 O as neighbours. Its own record lists a doubt.", "r²SCAN+rVV10": 3.35, "HSE06-D3(BJ)": 3.19, "rev-vdW-DF2": 3.02, "RPBE": 2.35, "ωB97M-V": 3.12}, {"member": "fluorinated α-Al₂O₃(0001), with 15.3 F per nm²", "note": "[surface] + 2 Hacac → [vacancy] + AlF(acac)₂ + 2 HF. Its own record lists a doubt.", "r²SCAN+rVV10": 3.75, "HSE06-D3(BJ)": 3.5, "rev-vdW-DF2": 3.14, "RPBE": 1.93, "ωB97M-V": 3.49}, {"member": "fluorinated β-Ga₂O₃(010), with 11.6 F per nm²", "note": "[surface] + 2 Hacac → [vacancy] + GaF(acac)₂ + 2 HF. In r²SCAN+rVV10 the vacancy can heal by 1.2 eV. The whole face can rebuild to a lower form.", "r²SCAN+rVV10": 3.84, "HSE06-D3(BJ)": 3.29, "rev-vdW-DF2": 3.14, "RPBE": 1.76, "ωB97M-V": 3.72}, {"member": "α-AlF₃(01-12) at its fivefold site", "note": "[surface] + 2 Hacac → [vacancy] + AlF(acac)₂ + 2 HF. In r²SCAN+rVV10 the vacancy can heal by 0.7 eV.", "r²SCAN+rVV10": 4.58, "HSE06-D3(BJ)": 4.13, "rev-vdW-DF2": 3.89, "RPBE": 2.72, "ωB97M-V": 4.28}, {"member": "α-AlF₃(01-12) at its sixfold site", "note": "[surface] + 2 Hacac → [vacancy] + AlF(acac)₂ + 2 HF. In r²SCAN+rVV10 the vacancy can heal by 0.8 eV.", "r²SCAN+rVV10": 4.65, "HSE06-D3(BJ)": 4.2, "rev-vdW-DF2": 3.95, "RPBE": 2.8, "ωB97M-V": 4.34}, {"member": "α-AlF₃(01-12) with one added AlF₃ unit", "note": "[surface] + 2 Hacac → [vacancy] + AlF(acac)₂ + 2 HF.", "r²SCAN+rVV10": 2.4, "HSE06-D3(BJ)": 2.09, "rev-vdW-DF2": 1.99, "RPBE": 1.3, "ωB97M-V": 2.14}, {"member": "α-AlF₃(11-20)", "note": "[surface] + 2 Hacac → [vacancy] + AlF(acac)₂ + 2 HF. In r²SCAN+rVV10 the vacancy can heal by 0.9 eV.", "r²SCAN+rVV10": 3.17, "HSE06-D3(BJ)": 2.81, "rev-vdW-DF2": 2.66, "RPBE": 1.72, "ωB97M-V": 2.88}, {"member": "β-PbF₂(111)", "note": "[surface] + 2 Hacac → [vacancy] + Pb(acac)₂ + 2 HF. With a first anionic ligand this site rebuilds locally, which in three cases gained only 0.1 to 0.2 eV in r²SCAN+rVV10. The other methods probably differ mostly over that, and not over the exchange. The vacancy rebuilds likewise. The whole face can rebuild to a lower form. Its own record lists a doubt.", "r²SCAN+rVV10": 2.5, "HSE06-D3(BJ)": 2.86, "rev-vdW-DF2": 3.13, "RPBE": 3.23, "ωB97M-V": 2.44}, {"member": "β-ZrF₄(-111)", "note": "[surface] + 2 Hacac → [vacancy] + ZrF₂(acac)₂ + 2 HF.", "r²SCAN+rVV10": 2.31, "HSE06-D3(BJ)": 1.99, "rev-vdW-DF2": 1.79, "ωB97M-V": 2.14}, {"member": "β-ZrF₄(100)", "note": "[surface] + 2 Hacac → [vacancy] + ZrF₂(acac)₂ + 2 HF. Its own record lists a doubt.", "r²SCAN+rVV10": 3.02, "HSE06-D3(BJ)": 2.67, "rev-vdW-DF2": 2.33, "RPBE": 0.96, "ωB97M-V": 2.89}, {"member": "β-ZrF₄(100) with one added ZrF₄ unit", "note": "[surface] + 2 Hacac → [vacancy] + ZrF₂(acac)₂ + 2 HF. It starts from a rebuilt surface, 0.06 eV below the prepared one in r²SCAN+rVV10, in which the Zr atom has 6 F as neighbours. HSE06-D3(BJ), rev-vdW-DF2 and above all RPBE put the prepared surface below the rebuilt one, which shifts their values wherever only one side is rebuilt.", "r²SCAN+rVV10": 1.67, "HSE06-D3(BJ)": 1.11, "ωB97M-V": 1.52}]}, {"quantity": "the energy of the whole removal from the bulk crystal, in eV", "methods_and_checks": ["A model of a step in thermal atomic layer etching. Materials and reagents are varied systematically, so this pair needn't be a known or workable etch. Each value is the energy of its equation's right side less the left, so a large positive one is a very unfavourable step. What isn't in square brackets is a gas. Each gas is the one written molecule, though some would condense or form dimers, as those of Al and Ga do strongly. Plane-wave PAW DFT, with no zero-point terms. Learned potentials proposed the structures, r²SCAN+rVV10 converged them, and any other method is a single point on those. RPBE has no dispersion term, so can put a state that dispersion binds, as it does a large adsorbed molecule, far too high. This sort missed our check against the temperatures at which chlorosilanes and TiCl₄ begin to etch fluoride powders, which tests only an order. Over 17 cases, the energy of an atom's whole removal from one flat face in r²SCAN+rVV10 put 28 of 38 like pairs (74%) in the measured order, where the mark was 75% and chance gives 50%. Those cases rest on seven slabs, and no other ligand or sort of surface was tested. With two or more ligands on the atom, one search alone can miss a far lower form. "], "members": [{"member": "BaF₂(111)", "note": "[Ba's share of the crystal] + 2 Hacac → Ba(acac)₂ + 2 HF. It doesn't depend on the face.", "r²SCAN+rVV10": 3.59, "HSE06-D3(BJ)": 3.45, "rev-vdW-DF2": 3.37, "RPBE": 2.58, "ωB97M-V": 3.45}, {"member": "CaF₂(111)", "note": "[Ca's share of the crystal] + 2 Hacac → Ca(acac)₂ + 2 HF. It doesn't depend on the face. Its own record lists a doubt.", "r²SCAN+rVV10": 3.45, "HSE06-D3(BJ)": 3.3, "rev-vdW-DF2": 3.13, "RPBE": 2.32, "ωB97M-V": 3.27}, {"member": "CdF₂(111)", "note": "[Cd's share of the crystal] + 2 Hacac → Cd(acac)₂ + 2 HF. It doesn't depend on the face.", "r²SCAN+rVV10": 2.49, "HSE06-D3(BJ)": 2.11, "rev-vdW-DF2": 1.99, "RPBE": 1.18, "ωB97M-V": 2.26}, {"member": "CoF₂(110)", "note": "[Co's share of the crystal] + 2 Hacac → Co(acac)₂ + 2 HF. In r²SCAN+rVV10 another spin of Co(acac)₂ lies within 0.3 eV, which the other methods didn't calculate and may prefer. It doesn't depend on the face.", "r²SCAN+rVV10": 1.62, "HSE06-D3(BJ)": 1.48, "rev-vdW-DF2": 1.07, "RPBE": 0.46}, {"member": "CrF₃(01-12) at its fivefold site", "note": "[Cr's share of the crystal] + 2 Hacac → CrF(acac)₂ + 2 HF. It doesn't depend on the face. Its own record lists a doubt.", "r²SCAN+rVV10": 2.11, "HSE06-D3(BJ)": 1.87, "rev-vdW-DF2": 1.57, "ωB97M-V": 2.06}, {"member": "FeF₃(01-12) at its fivefold site", "note": "[Fe's share of the crystal] + 2 Hacac → FeF(acac)₂ + 2 HF. It doesn't depend on the face.", "HSE06-D3(BJ)": 1.42, "rev-vdW-DF2": 1.28, "ωB97M-V": 1.66}, {"member": "GaF₃(01-12) at its fivefold site", "note": "[Ga's share of the crystal] + 2 Hacac → GaF(acac)₂ + 2 HF. It doesn't depend on the face.", "r²SCAN+rVV10": 1.8, "HSE06-D3(BJ)": 1.47, "rev-vdW-DF2": 1.38, "RPBE": 0.69, "ωB97M-V": 1.57}, {"member": "GaF₃(01-12) at its sixfold site", "note": "[Ga's share of the crystal] + 2 Hacac → GaF(acac)₂ + 2 HF. It doesn't depend on the face.", "r²SCAN+rVV10": 1.8, "HSE06-D3(BJ)": 1.47, "rev-vdW-DF2": 1.38, "RPBE": 0.69, "ωB97M-V": 1.57}, {"member": "GaF₃(01-12) with one added GaF₃ unit", "note": "[Ga's share of the crystal] + 2 Hacac → GaF(acac)₂ + 2 HF. It doesn't depend on the face.", "r²SCAN+rVV10": 1.8, "HSE06-D3(BJ)": 1.47, "rev-vdW-DF2": 1.38, "RPBE": 0.69, "ωB97M-V": 1.57}, {"member": "HfF₄(-111)", "note": "[Hf's share of the crystal] + 2 Hacac → HfF₂(acac)₂ + 2 HF. It doesn't depend on the face.", "r²SCAN+rVV10": 2.15, "HSE06-D3(BJ)": 1.83, "rev-vdW-DF2": 1.63, "ωB97M-V": 2.01}, {"member": "HfF₄(100)", "note": "[Hf's share of the crystal] + 2 Hacac → HfF₂(acac)₂ + 2 HF. It doesn't depend on the face. Its own record lists a doubt.", "r²SCAN+rVV10": 2.15, "HSE06-D3(BJ)": 1.83, "rev-vdW-DF2": 1.63, "ωB97M-V": 2.01}, {"member": "HfF₄(100) with one added HfF₄ unit", "note": "[Hf's share of the crystal] + 2 Hacac → HfF₂(acac)₂ + 2 HF. It doesn't depend on the face.", "r²SCAN+rVV10": 2.15, "HSE06-D3(BJ)": 1.83, "rev-vdW-DF2": 1.63, "ωB97M-V": 2.01}, {"member": "InF₃(01-12)", "note": "[In's share of the crystal] + 2 Hacac → InF(acac)₂ + 2 HF. It doesn't depend on the face. Its own record lists a doubt.", "r²SCAN+rVV10": 2.32, "HSE06-D3(BJ)": 2.03, "rev-vdW-DF2": 1.89, "RPBE": 1.26, "ωB97M-V": 2.08}, {"member": "LaF₃(0001)", "note": "[La's share of the crystal] + 2 Hacac → LaF(acac)₂ + 2 HF. It doesn't depend on the face.", "r²SCAN+rVV10": 3.96, "HSE06-D3(BJ)": 3.66, "rev-vdW-DF2": 3.45, "RPBE": 2.15, "ωB97M-V": 3.89}, {"member": "MgF₂(110)", "note": "[Mg's share of the crystal] + 2 Hacac → Mg(acac)₂ + 2 HF. It doesn't depend on the face.", "r²SCAN+rVV10": 2.78, "HSE06-D3(BJ)": 2.6, "rev-vdW-DF2": 2.48, "RPBE": 1.83, "ωB97M-V": 2.54}, {"member": "NiF₂(110)", "note": "[Ni's share of the crystal] + 2 Hacac → Ni(acac)₂ + 2 HF. In r²SCAN+rVV10 another spin of Ni(acac)₂ lies within 0.3 eV, which the other methods didn't calculate and may prefer. The Ni ion's spin changes, on which methods differ much. It doesn't depend on the face.", "r²SCAN+rVV10": 1.68, "rev-vdW-DF2": 0.44, "RPBE": 0.13, "ωB97M-V": 1.9}, {"member": "ScF₃(100) at its fivefold site", "note": "[Sc's share of the crystal] + 2 Hacac → ScF(acac)₂ + 2 HF. It doesn't depend on the face. Its own record lists a doubt.", "r²SCAN+rVV10": 2.56, "HSE06-D3(BJ)": 2.46, "rev-vdW-DF2": 2.28, "RPBE": 1.82, "ωB97M-V": 2.46}, {"member": "ScF₃(100) at its sixfold site", "note": "[Sc's share of the crystal] + 2 Hacac → ScF(acac)₂ + 2 HF. It doesn't depend on the face. Its own record lists a doubt.", "r²SCAN+rVV10": 2.56, "HSE06-D3(BJ)": 2.46, "rev-vdW-DF2": 2.28, "RPBE": 1.82, "ωB97M-V": 2.46}, {"member": "SnF₄(001)", "note": "[Sn's share of the crystal] + 2 Hacac → SnF₂(acac)₂ + 2 HF. It doesn't depend on the face.", "r²SCAN+rVV10": 1.08, "HSE06-D3(BJ)": 0.81, "rev-vdW-DF2": 0.71, "RPBE": 0.04}, {"member": "SrF₂(111)", "note": "[Sr's share of the crystal] + 2 Hacac → Sr(acac)₂ + 2 HF. It doesn't depend on the face. Its own record lists a doubt.", "r²SCAN+rVV10": 3.65, "HSE06-D3(BJ)": 3.5, "rev-vdW-DF2": 3.38, "RPBE": 2.58, "ωB97M-V": 3.47}, {"member": "YF₃(010)", "note": "[Y's share of the crystal] + 2 Hacac → YF(acac)₂ + 2 HF. It doesn't depend on the face.", "r²SCAN+rVV10": 3.6, "HSE06-D3(BJ)": 3.23, "rev-vdW-DF2": 3.07, "RPBE": 1.87, "ωB97M-V": 3.46}, {"member": "YF₃(010) with one added YF₃ unit", "note": "[Y's share of the crystal] + 2 Hacac → YF(acac)₂ + 2 HF. It doesn't depend on the face.", "r²SCAN+rVV10": 3.6, "HSE06-D3(BJ)": 3.23, "rev-vdW-DF2": 3.07, "RPBE": 1.87, "ωB97M-V": 3.46}, {"member": "ZnF₂(101)", "note": "[Zn's share of the crystal] + 2 Hacac → Zn(acac)₂ + 2 HF. It doesn't depend on the face.", "r²SCAN+rVV10": 1.75, "HSE06-D3(BJ)": 1.48, "rev-vdW-DF2": 1.38, "RPBE": 0.75, "ωB97M-V": 1.56}, {"member": "ZnF₂(110)", "note": "[Zn's share of the crystal] + 2 Hacac → Zn(acac)₂ + 2 HF. It doesn't depend on the face.", "r²SCAN+rVV10": 1.75, "HSE06-D3(BJ)": 1.48, "rev-vdW-DF2": 1.38, "RPBE": 0.75, "ωB97M-V": 1.56}, {"member": "ZnF₂(110) with one added ZnF₂ unit", "note": "[Zn's share of the crystal] + 2 Hacac → Zn(acac)₂ + 2 HF. It doesn't depend on the face.", "r²SCAN+rVV10": 1.75, "HSE06-D3(BJ)": 1.48, "rev-vdW-DF2": 1.38, "RPBE": 0.75, "ωB97M-V": 1.56}, {"member": "α-AlF₃(01-12) at its fivefold site", "note": "[Al's share of the crystal] + 2 Hacac → AlF(acac)₂ + 2 HF. It doesn't depend on the face.", "r²SCAN+rVV10": 2.32, "HSE06-D3(BJ)": 2.04, "rev-vdW-DF2": 1.96, "RPBE": 1.3, "ωB97M-V": 2.07}, {"member": "α-AlF₃(01-12) at its sixfold site", "note": "[Al's share of the crystal] + 2 Hacac → AlF(acac)₂ + 2 HF. It doesn't depend on the face.", "r²SCAN+rVV10": 2.32, "HSE06-D3(BJ)": 2.04, "rev-vdW-DF2": 1.96, "RPBE": 1.3, "ωB97M-V": 2.07}, {"member": "α-AlF₃(01-12) with one added AlF₃ unit", "note": "[Al's share of the crystal] + 2 Hacac → AlF(acac)₂ + 2 HF. It doesn't depend on the face.", "r²SCAN+rVV10": 2.32, "HSE06-D3(BJ)": 2.04, "rev-vdW-DF2": 1.96, "RPBE": 1.3, "ωB97M-V": 2.07}, {"member": "α-AlF₃(11-20)", "note": "[Al's share of the crystal] + 2 Hacac → AlF(acac)₂ + 2 HF. It doesn't depend on the face.", "r²SCAN+rVV10": 2.32, "HSE06-D3(BJ)": 2.04, "rev-vdW-DF2": 1.96, "RPBE": 1.3, "ωB97M-V": 2.07}, {"member": "β-PbF₂(111)", "note": "[Pb's share of the crystal] + 2 Hacac → Pb(acac)₂ + 2 HF. It doesn't depend on the face. Its own record lists a doubt.", "r²SCAN+rVV10": 2.23, "HSE06-D3(BJ)": 2.12, "rev-vdW-DF2": 2.11, "RPBE": 1.69, "ωB97M-V": 2.07}, {"member": "β-ZrF₄(-111)", "note": "[Zr's share of the crystal] + 2 Hacac → ZrF₂(acac)₂ + 2 HF. It doesn't depend on the face.", "r²SCAN+rVV10": 2.16, "HSE06-D3(BJ)": 1.86, "rev-vdW-DF2": 1.65, "RPBE": 0.68, "ωB97M-V": 2.02}, {"member": "β-ZrF₄(100)", "note": "[Zr's share of the crystal] + 2 Hacac → ZrF₂(acac)₂ + 2 HF. It doesn't depend on the face. Its own record lists a doubt.", "r²SCAN+rVV10": 2.16, "HSE06-D3(BJ)": 1.86, "rev-vdW-DF2": 1.65, "RPBE": 0.68, "ωB97M-V": 2.02}, {"member": "β-ZrF₄(100) with one added ZrF₄ unit", "note": "[Zr's share of the crystal] + 2 Hacac → ZrF₂(acac)₂ + 2 HF. It doesn't depend on the face.", "r²SCAN+rVV10": 2.16, "HSE06-D3(BJ)": 1.86, "rev-vdW-DF2": 1.65, "RPBE": 0.68, "ωB97M-V": 2.02}]}, {"quantity": "the energy to take up the last ligand from another reagent, in eV", "methods_and_checks": ["A model of a step in thermal atomic layer etching. Materials and reagents are varied systematically, so this pair needn't be a known or workable etch. Each value is the energy of its equation's right side less the left, so a large positive one is a very unfavourable step. What isn't in square brackets is a gas. Each gas is the one written molecule, though some would condense or form dimers, as those of Al and Ga do strongly. Plane-wave PAW DFT, with no zero-point terms. Learned potentials proposed the structures, r²SCAN+rVV10 converged them, and any other method is a single point on those. RPBE has no dispersion term, so can put a state that dispersion binds, as it does a large adsorbed molecule, far too high. This sort missed our check against the temperatures at which chlorosilanes and TiCl₄ begin to etch fluoride powders, which tests only an order. Over 17 cases, the energy of an atom's whole removal from one flat face in r²SCAN+rVV10 put 28 of 38 like pairs (74%) in the measured order, where the mark was 75% and chance gives 50%. Those cases rest on seven slabs, and no other ligand or sort of surface was tested. With two or more ligands on the atom, one search alone can miss a far lower form. "], "members": [{"member": "BaF₂(111)", "note": "[Ba with 1 acac] + Sn(acac)₂ → [Ba with 2 acac] + SnF(acac).", "r²SCAN+rVV10": -0.09, "HSE06-D3(BJ)": -0.14, "rev-vdW-DF2": 0.0, "ωB97M-V": -0.12}, {"member": "CaF₂(111)", "note": "[Ca with 1 acac] + Sn(acac)₂ → [Ca with 2 acac] + SnF(acac). Its own record lists a doubt.", "r²SCAN+rVV10": 0.13, "HSE06-D3(BJ)": 0.05, "RPBE": 0.76, "ωB97M-V": 0.14}, {"member": "CdF₂(111)", "note": "[Cd with 1 acac] + Sn(acac)₂ → [Cd with 2 acac] + SnF(acac).", "r²SCAN+rVV10": -0.13, "HSE06-D3(BJ)": -0.17, "rev-vdW-DF2": -0.05, "ωB97M-V": -0.11}, {"member": "CoF₂(110)", "note": "[Co with 1 acac] + Sn(acac)₂ → [Co with 2 acac] + SnF(acac). With 2 acac, a form with a ligand on a neighbouring atom may lie lower. With 2 acac, 1 of the surface's own F has gone to a new site, and that state's energy includes this, on which the methods can differ much. HSE06-D3(BJ), RPBE and rev-vdW-DF2 are less sure here.", "r²SCAN+rVV10": -0.5, "rev-vdW-DF2": -0.44}, {"member": "CrF₃(01-12) at its fivefold site", "note": "[Cr with 1 acac] + Sn(acac)₂ → [Cr with 2 acac] + SnF(acac). With 2 acac, 1 of the surface's own F has gone to a new site, and that state's energy includes this, on which the methods can differ much. By a learned potential, the surface with 2 acac on its Cr atom and 2 F fewer is metastable by about 1.2 eV. HSE06-D3(BJ) and rev-vdW-DF2 are less sure here. Its own record lists a doubt.", "r²SCAN+rVV10": -0.74, "HSE06-D3(BJ)": -0.5, "rev-vdW-DF2": -0.55, "RPBE": 0.48}, {"member": "FeF₃(01-12) at its fivefold site", "note": "[Fe with 1 acac] + Sn(acac)₂ → [Fe with 2 acac] + SnF(acac). By a learned potential, the surface with 2 acac on its Fe atom and 2 F fewer is metastable by about 1.1 eV. HSE06-D3(BJ) is less sure here.", "r²SCAN+rVV10": -0.05, "HSE06-D3(BJ)": 0.13, "rev-vdW-DF2": 0.13, "RPBE": 1.05}, {"member": "GaF₃(01-12) at its fivefold site", "note": "[Ga with 1 acac] + Sn(acac)₂ → [Ga with 2 acac] + SnF(acac). By a learned potential, the surface with 2 acac on its Ga atom and 2 F fewer is metastable by about 1.2 eV.", "r²SCAN+rVV10": -0.14, "HSE06-D3(BJ)": 0.07, "rev-vdW-DF2": 0.11}, {"member": "GaF₃(01-12) at its sixfold site", "note": "[Ga with 1 acac] + Sn(acac)₂ → [Ga with 2 acac] + SnF(acac). By a learned potential, the surface with 2 acac on its Ga atom and 2 F fewer is metastable by about 0.6 eV.", "r²SCAN+rVV10": -0.69, "HSE06-D3(BJ)": -0.47, "rev-vdW-DF2": -0.44, "ωB97M-V": -0.72}, {"member": "GaF₃(01-12) with one added GaF₃ unit", "note": "[Ga with 1 acac] + Sn(acac)₂ → [Ga with 2 acac] + SnF(acac).", "r²SCAN+rVV10": -0.98, "HSE06-D3(BJ)": -1.2, "rev-vdW-DF2": -1.1, "RPBE": -1.2, "ωB97M-V": -1.02}, {"member": "HfF₄(-111)", "note": "[Hf with 1 acac] + Sn(acac)₂ → [Hf with 2 acac] + SnF(acac). This slab ends otherwise than ZrF₄'s of the same face, with two terminal F on the site for one, so their difference isn't the element's.", "r²SCAN+rVV10": -0.69, "rev-vdW-DF2": -0.57, "RPBE": -0.05, "ωB97M-V": -0.72}, {"member": "HfF₄(100)", "note": "[Hf with 1 acac] + Sn(acac)₂ → [Hf with 2 acac] + SnF(acac). Its own record lists a doubt.", "HSE06-D3(BJ)": -0.69, "rev-vdW-DF2": -0.48, "RPBE": 0.58}, {"member": "HfF₄(100) with one added HfF₄ unit", "note": "[Hf with 1 acac] + Sn(acac)₂ → [Hf with 2 acac] + SnF(acac). It starts from a rebuilt surface, 0.09 eV below the prepared one in r²SCAN+rVV10, in which the Hf atom has 6 F as neighbours. HSE06-D3(BJ), rev-vdW-DF2 and above all RPBE put the prepared surface below the rebuilt one, which shifts their values wherever only one side is rebuilt. With 2 acac, 1 of the surface's own F has gone to a new site, and that state's energy includes this, on which the methods can differ much.", "r²SCAN+rVV10": -0.72, "HSE06-D3(BJ)": -0.65, "rev-vdW-DF2": -0.53, "RPBE": 0.11, "ωB97M-V": -0.76}, {"member": "InF₃(01-12)", "note": "[In with 1 acac] + Sn(acac)₂ → [In with 2 acac] + SnF(acac). With 2 acac, 1 of the surface's own F has gone to a new site, and that state's energy includes this, on which the methods can differ much. By a learned potential, the surface with 2 acac on its In atom and 2 F fewer is metastable by about 0.6 eV. Its own record lists a doubt.", "r²SCAN+rVV10": -0.14, "HSE06-D3(BJ)": -0.17, "rev-vdW-DF2": -0.13, "ωB97M-V": -0.16}, {"member": "LaF₃(0001)", "note": "[La with 1 acac] + Sn(acac)₂ → [La with 2 acac] + SnF(acac).", "r²SCAN+rVV10": -0.17, "HSE06-D3(BJ)": -0.34, "rev-vdW-DF2": -0.1, "ωB97M-V": -0.25}, {"member": "MgF₂(110)", "note": "[Mg with 1 acac] + Sn(acac)₂ → [Mg with 2 acac] + SnF(acac). By a learned potential, the surface with 2 acac on its Mg atom and 2 F fewer is metastable by about 1.1 eV.", "r²SCAN+rVV10": -0.01, "HSE06-D3(BJ)": -0.01, "rev-vdW-DF2": 0.04, "RPBE": 0.77, "ωB97M-V": -0.06}, {"member": "NiF₂(110)", "note": "[Ni with 1 acac] + Sn(acac)₂ → [Ni with 2 acac] + SnF(acac). With 2 acac, a form with a ligand on a neighbouring atom may lie lower. rev-vdW-DF2 is less sure here.", "rev-vdW-DF2": -0.46}, {"member": "ScF₃(100) at its fivefold site", "note": "[Sc with 1 acac] + Sn(acac)₂ → [Sc with 2 acac] + SnF(acac). By a learned potential, the surface with 2 acac on its Sc atom and 2 F fewer is metastable by about 0.9 eV. Its own record lists a doubt.", "r²SCAN+rVV10": -0.16, "HSE06-D3(BJ)": 0.13, "rev-vdW-DF2": 0.15, "ωB97M-V": -0.15}, {"member": "ScF₃(100) at its sixfold site", "note": "[Sc with 1 acac] + Sn(acac)₂ → [Sc with 2 acac] + SnF(acac). By a learned potential, the surface with 2 acac on its Sc atom and 2 F fewer is metastable by about 0.8 eV. Its own record lists a doubt.", "r²SCAN+rVV10": -0.13, "HSE06-D3(BJ)": -0.09, "rev-vdW-DF2": -0.02, "RPBE": 0.7, "ωB97M-V": -0.16}, {"member": "SnF₄(001)", "note": "[Sn with 1 acac] + Sn(acac)₂ → [Sn with 2 acac] + SnF(acac).", "r²SCAN+rVV10": -0.11, "HSE06-D3(BJ)": -0.06, "rev-vdW-DF2": -0.46, "RPBE": -0.35}, {"member": "SrF₂(111)", "note": "[Sr with 1 acac] + Sn(acac)₂ → [Sr with 2 acac] + SnF(acac). Its own record lists a doubt.", "r²SCAN+rVV10": -0.03, "HSE06-D3(BJ)": -0.04, "rev-vdW-DF2": 0.12, "RPBE": 0.84, "ωB97M-V": -0.02}, {"member": "YF₃(010)", "note": "[Y with 1 acac] + Sn(acac)₂ → [Y with 2 acac] + SnF(acac).", "r²SCAN+rVV10": -0.15, "HSE06-D3(BJ)": -0.2, "rev-vdW-DF2": -0.07, "RPBE": 0.65, "ωB97M-V": -0.22}, {"member": "YF₃(010) with one added YF₃ unit", "note": "[Y with 1 acac] + Sn(acac)₂ → [Y with 2 acac] + SnF(acac).", "r²SCAN+rVV10": -0.29, "HSE06-D3(BJ)": -0.36, "rev-vdW-DF2": -0.18, "RPBE": 0.52}, {"member": "ZnF₂(101)", "note": "[Zn with 1 acac] + Sn(acac)₂ → [Zn with 2 acac] + SnF(acac). By a learned potential, the surface with 2 acac on its Zn atom and 2 F fewer is metastable by about 0.4 eV.", "HSE06-D3(BJ)": -0.37, "rev-vdW-DF2": -0.35, "RPBE": 0.49, "ωB97M-V": -0.44}, {"member": "ZnF₂(110)", "note": "[Zn with 1 acac] + Sn(acac)₂ → [Zn with 2 acac] + SnF(acac). With 2 acac, 1 of the surface's own F has gone to a new site, and that state's energy includes this, on which the methods can differ much.", "r²SCAN+rVV10": -0.35, "rev-vdW-DF2": -0.25, "ωB97M-V": -0.34}, {"member": "ZnF₂(110) with one added ZnF₂ unit", "note": "[Zn with 1 acac] + Sn(acac)₂ → [Zn with 2 acac] + SnF(acac). With 2 acac, the Zn atom has moved 3.0 Å from its site.", "r²SCAN+rVV10": -0.74, "HSE06-D3(BJ)": -0.63, "rev-vdW-DF2": -0.53, "RPBE": 0.36, "ωB97M-V": -0.72}, {"member": "amorphous AlF₃", "note": "[Al with 1 acac] + Sn(acac)₂ → [Al with 2 acac] + SnF(acac). With 2 acac, 1 of the surface's own F has gone to a new site, and that state's energy includes this, on which the methods can differ much. Its own record lists a doubt.", "r²SCAN+rVV10": -0.81, "rev-vdW-DF2": -0.75, "RPBE": 0.07, "ωB97M-V": -0.86}, {"member": "amorphous AlOF", "note": "No reliable value was found."}, {"member": "amorphous Al₂O₃ with 7.2 F per nm²", "note": "[Al with 1 acac] + Sn(acac)₂ → [Al with 2 acac] + SnF(acac). With 1 acac, the Al atom has moved 2.8 Å from its site. With 2 acac, the Al atom has moved 2.8 Å from its site. The whole face can rebuild to a lower form. Its own record lists a doubt.", "r²SCAN+rVV10": -0.49, "HSE06-D3(BJ)": -0.47, "rev-vdW-DF2": -0.32, "RPBE": 0.46, "ωB97M-V": -0.52}, {"member": "amorphous GaF₃", "note": "[Ga with 1 acac] + Sn(acac)₂ → [Ga with 2 acac] + SnF(acac). By a learned potential, the surface with 2 acac on its Ga atom and 2 F fewer is metastable by about 0.3 eV. Its own record lists a doubt.", "r²SCAN+rVV10": -0.54, "rev-vdW-DF2": -0.35, "RPBE": 0.59, "ωB97M-V": -0.52}, {"member": "amorphous HfF₄", "note": "[Hf with 1 acac] + Sn(acac)₂ → [Hf with 2 acac] + SnF(acac). Its own record lists a doubt.", "r²SCAN+rVV10": -0.52, "rev-vdW-DF2": -0.34, "ωB97M-V": -0.64}, {"member": "amorphous HfOF₂", "note": "[Hf with 1 acac] + Sn(acac)₂ → [Hf with 2 acac] + SnF(acac). It starts from a rebuilt surface, 0.24 eV below the prepared one in r²SCAN+rVV10, in which the Hf atom has moved 2.1 Å and has 6 F and 1 O as neighbours. With 1 acac, 1 of the surface's own F has gone to a new site, and that state's energy includes this, on which the methods can differ much. With 2 acac, 1 of the surface's own F has gone to a new site, and that state's energy includes this, on which the methods can differ much. Its own record lists a doubt.", "r²SCAN+rVV10": -0.65, "HSE06-D3(BJ)": -0.74, "rev-vdW-DF2": -0.59, "ωB97M-V": -0.69}, {"member": "amorphous HfO₂ with 6.7 F per nm²", "note": "[Hf with 1 acac] + Sn(acac)₂ → [Hf with 2 acac] + SnF(acac). It starts from a rebuilt surface, 0.21 eV below the prepared one in r²SCAN+rVV10, in which the Hf atom has 5 F and 1 O as neighbours. An O and an F beside that atom have traded sites. With 1 acac, 1 of the surface's own F has gone to a new site, and that state's energy includes this, on which the methods can differ much. The whole face can rebuild to a lower form. Its own record lists a doubt.", "HSE06-D3(BJ)": -0.61, "rev-vdW-DF2": -0.49, "ωB97M-V": -0.57}, {"member": "amorphous ZrF₄", "note": "[Zr with 1 acac] + Sn(acac)₂ → [Zr with 2 acac] + SnF(acac). Its own record lists a doubt.", "r²SCAN+rVV10": -0.76, "rev-vdW-DF2": -0.57, "RPBE": 0.49}, {"member": "fluorinated anatase TiO₂(101), with 10.3 F per nm²", "note": "[Ti with 1 acac] + Sn(acac)₂ → [Ti with 2 acac] + SnF(acac). Its own record lists a doubt.", "r²SCAN+rVV10": 0.03, "HSE06-D3(BJ)": 0.08, "rev-vdW-DF2": 0.07, "ωB97M-V": 0.07}, {"member": "fluorinated bixbyite In₂O₃(111), with 3.4 F per nm²", "note": "[In with 1 acac] + Sn(acac)₂ → [In with 2 acac] + SnF(acac). With 1 acac, 1 of the surface's own F has gone to a new site, and that state's energy includes this, on which the methods can differ much. With 2 acac, 2 of the surface's own F have gone to new sites, and that state's energy includes this, on which the methods can differ much. By a learned potential, the surface with 2 acac on its In atom and 2 F fewer is metastable by about 0.6 eV.", "r²SCAN+rVV10": -0.01, "HSE06-D3(BJ)": -0.14, "rev-vdW-DF2": 0.16, "RPBE": 1.01, "ωB97M-V": -0.07}, {"member": "fluorinated bixbyite Y₂O₃(111), with 3.1 F per nm²", "note": "No reliable value was found."}, {"member": "fluorinated monoclinic HfO₂(-111), with 18.3 F per nm²", "note": "[Hf with 1 acac] + Sn(acac)₂ → [Hf with 2 acac] + SnF(acac). It starts from a rebuilt surface, 1.19 eV below the prepared one in r²SCAN+rVV10, in which the Hf atom has already come out onto the surface, 6.3 Å from its site, and has 6 F as neighbours. An O and an F have also traded sites 8 Å from that atom, which gives 0.2 eV of that gain. With 1 acac, 1 of the surface's own O has changed site. That state's energy includes this, on which the methods can differ much. With 2 acac, 1 of the surface's own O has changed site. That state's energy includes this, on which the methods can differ much. The whole face can rebuild to a lower form. Its own record lists a doubt.", "HSE06-D3(BJ)": -0.96, "rev-vdW-DF2": -0.7, "RPBE": -0.16, "ωB97M-V": -0.84}, {"member": "fluorinated monoclinic ZrO₂(-111), with 18.0 F per nm²", "note": "[Zr with 1 acac] + Sn(acac)₂ → [Zr with 2 acac] + SnF(acac). It starts from a rebuilt surface, 0.85 eV below the prepared one in r²SCAN+rVV10, in which the Zr atom has already come out onto the surface, 6.4 Å from its site, and has 6 F as neighbours. An O and an F have also traded sites 8 Å from that atom, which gives 0.2 eV of that gain. With 1 acac, 1 of the surface's own O has changed site. That state's energy includes this, on which the methods can differ much. With 2 acac, 1 of the surface's own O has changed site. That state's energy includes this, on which the methods can differ much. The whole face can rebuild to a lower form. Its own record lists a doubt.", "r²SCAN+rVV10": -0.79, "HSE06-D3(BJ)": -0.96, "rev-vdW-DF2": -0.71, "ωB97M-V": -0.8}, {"member": "fluorinated rutile SnO₂(110), with 9.3 F per nm²", "note": "[Sn with 1 acac] + Sn(acac)₂ → [Sn with 2 acac] + SnF(acac). With 2 acac, 2 of the surface's own O have changed site. That state's energy includes this, on which the methods can differ much. With 2 acac, the Sn atom has moved 2.1 Å from its site, and is already partly removed. Its own record lists a doubt.", "r²SCAN+rVV10": 0.1, "HSE06-D3(BJ)": 0.0, "rev-vdW-DF2": -0.05, "RPBE": 0.02}, {"member": "fluorinated wurtzite ZnO(10-10), with 11.9 F per nm²", "note": "[Zn with 1 acac] + Sn(acac)₂ → [Zn with 2 acac] + SnF(acac). With 1 acac, 1 of the surface's own O has changed site. That state's energy includes this, on which the methods can differ much. With 2 acac, 1 of the surface's own F has gone to a new site, and that state's energy includes this, on which the methods can differ much. The whole face can rebuild to a lower form. Its own record lists a doubt.", "r²SCAN+rVV10": -0.42, "HSE06-D3(BJ)": -0.33, "rev-vdW-DF2": -0.11, "RPBE": 1.03, "ωB97M-V": -0.36}, {"member": "fluorinated α-Al₂O₃(0001), with 10.2 F per nm²", "note": "[Al with 1 acac] + Sn(acac)₂ → [Al with 2 acac] + SnF(acac). It starts from a rebuilt surface, 0.97 eV below the prepared one in r²SCAN+rVV10, in which the Al atom has moved 5.5 Å and has 3 F and 3 O as neighbours. Its own record lists a doubt.", "r²SCAN+rVV10": -0.7, "HSE06-D3(BJ)": -0.77, "rev-vdW-DF2": -0.59, "ωB97M-V": -0.77}, {"member": "fluorinated α-Al₂O₃(0001), with 15.3 F per nm²", "note": "[Al with 1 acac] + Sn(acac)₂ → [Al with 2 acac] + SnF(acac). With 2 acac, the Al atom has moved 3.1 Å from its site, and is already partly removed. By a learned potential, the surface with 2 acac on its Al atom and 2 F fewer is metastable by about 0.6 eV. Its own record lists a doubt.", "r²SCAN+rVV10": 0.25, "HSE06-D3(BJ)": 0.15, "rev-vdW-DF2": -0.07, "RPBE": -0.49, "ωB97M-V": 0.26}, {"member": "fluorinated β-Ga₂O₃(010), with 11.6 F per nm²", "note": "[Ga with 1 acac] + Sn(acac)₂ → [Ga with 2 acac] + SnF(acac). By a learned potential, the surface with 2 acac on its Ga atom and 2 F fewer is metastable by about 0.8 eV. The whole face can rebuild to a lower form.", "r²SCAN+rVV10": -0.48, "HSE06-D3(BJ)": -0.43, "rev-vdW-DF2": -0.32, "RPBE": 0.55}, {"member": "α-AlF₃(01-12) at its fivefold site", "note": "[Al with 1 acac] + Sn(acac)₂ → [Al with 2 acac] + SnF(acac). By a learned potential, the surface with 2 acac on its Al atom and 2 F fewer is metastable by about 1.4 eV.", "r²SCAN+rVV10": 0.01, "HSE06-D3(BJ)": 0.18, "rev-vdW-DF2": 0.18, "RPBE": 1.35, "ωB97M-V": -0.07}, {"member": "α-AlF₃(01-12) at its sixfold site", "note": "[Al with 1 acac] + Sn(acac)₂ → [Al with 2 acac] + SnF(acac). By a learned potential, the surface with 2 acac on its Al atom and 2 F fewer is metastable by about 1.1 eV.", "r²SCAN+rVV10": -0.32, "HSE06-D3(BJ)": -0.12, "rev-vdW-DF2": -0.16, "RPBE": 1.09, "ωB97M-V": -0.4}, {"member": "α-AlF₃(01-12) with one added AlF₃ unit", "note": "[Al with 1 acac] + Sn(acac)₂ → [Al with 2 acac] + SnF(acac). By a learned potential, the surface with 2 acac on its Al atom and 2 F fewer is metastable by about 0.3 eV.", "r²SCAN+rVV10": -0.8, "HSE06-D3(BJ)": -0.99, "RPBE": -1.19, "ωB97M-V": -0.79}, {"member": "α-AlF₃(11-20)", "note": "[Al with 1 acac] + Sn(acac)₂ → [Al with 2 acac] + SnF(acac). By a learned potential, the surface with 2 acac on its Al atom and 2 F fewer is metastable by about 0.9 eV.", "r²SCAN+rVV10": -0.6, "HSE06-D3(BJ)": -0.57, "rev-vdW-DF2": -0.46, "RPBE": 0.3, "ωB97M-V": -0.62}, {"member": "β-PbF₂(111)", "note": "[Pb with 1 acac] + Sn(acac)₂ → [Pb with 2 acac] + SnF(acac). With 1 acac, 1 of the surface's own F has gone to a new site, and that state's energy includes this, on which the methods can differ much. With 2 acac, 1 of the surface's own F has gone to a new site, and that state's energy includes this, on which the methods can differ much. With a first anionic ligand this site rebuilds locally, which in three cases gained only 0.1 to 0.2 eV in r²SCAN+rVV10. The other methods probably differ mostly over that, and not over the exchange. The vacancy rebuilds likewise. The whole face can rebuild to a lower form. Its own record lists a doubt.", "HSE06-D3(BJ)": -0.37, "rev-vdW-DF2": -0.23, "ωB97M-V": -0.29}, {"member": "β-ZrF₄(-111)", "note": "[Zr with 1 acac] + Sn(acac)₂ → [Zr with 2 acac] + SnF(acac). With 2 acac, the Zr atom has moved 3.2 Å from its site, and is already partly removed.", "r²SCAN+rVV10": -0.22, "rev-vdW-DF2": -0.26, "RPBE": 0.23, "ωB97M-V": -0.16}, {"member": "β-ZrF₄(100)", "note": "[Zr with 1 acac] + Sn(acac)₂ → [Zr with 2 acac] + SnF(acac). Its own record lists a doubt.", "r²SCAN+rVV10": -0.63, "HSE06-D3(BJ)": -0.6, "rev-vdW-DF2": -0.4}, {"member": "β-ZrF₄(100) with one added ZrF₄ unit", "note": "[Zr with 1 acac] + Sn(acac)₂ → [Zr with 2 acac] + SnF(acac). It starts from a rebuilt surface, 0.06 eV below the prepared one in r²SCAN+rVV10, in which the Zr atom has 6 F as neighbours. HSE06-D3(BJ), rev-vdW-DF2 and above all RPBE put the prepared surface below the rebuilt one, which shifts their values wherever only one side is rebuilt. With 2 acac, 1 of the surface's own F has gone to a new site, and that state's energy includes this, on which the methods can differ much.", "r²SCAN+rVV10": -0.7, "rev-vdW-DF2": -0.52, "RPBE": 0.08, "ωB97M-V": -0.74}]}, {"quantity": "the energy of the whole removal from this site by that reagent, in eV", "methods_and_checks": ["A model of a step in thermal atomic layer etching. Materials and reagents are varied systematically, so this pair needn't be a known or workable etch. Each value is the energy of its equation's right side less the left, so a large positive one is a very unfavourable step. What isn't in square brackets is a gas. Each gas is the one written molecule, though some would condense or form dimers, as those of Al and Ga do strongly. Plane-wave PAW DFT, with no zero-point terms. Learned potentials proposed the structures, r²SCAN+rVV10 converged them, and any other method is a single point on those. RPBE has no dispersion term, so can put a state that dispersion binds, as it does a large adsorbed molecule, far too high. This sort missed our check against the temperatures at which chlorosilanes and TiCl₄ begin to etch fluoride powders, which tests only an order. Over 17 cases, the energy of an atom's whole removal from one flat face in r²SCAN+rVV10 put 28 of 38 like pairs (74%) in the measured order, where the mark was 75% and chance gives 50%. Those cases rest on seven slabs, and no other ligand or sort of surface was tested. With two or more ligands on the atom, one search alone can miss a far lower form. "], "members": [{"member": "BaF₂(111)", "note": "[surface] + 2 Sn(acac)₂ → [vacancy] + Ba(acac)₂ + 2 SnF(acac).", "r²SCAN+rVV10": 5.08, "HSE06-D3(BJ)": 4.84, "rev-vdW-DF2": 4.66, "RPBE": 2.96, "ωB97M-V": 5.2}, {"member": "CaF₂(111)", "note": "[surface] + 2 Sn(acac)₂ → [vacancy] + Ca(acac)₂ + 2 SnF(acac). Its own record lists a doubt.", "r²SCAN+rVV10": 4.93, "HSE06-D3(BJ)": 4.73, "rev-vdW-DF2": 4.4, "RPBE": 2.74, "ωB97M-V": 5.03}, {"member": "CdF₂(111)", "note": "[surface] + 2 Sn(acac)₂ → [vacancy] + Cd(acac)₂ + 2 SnF(acac).", "r²SCAN+rVV10": 3.51, "HSE06-D3(BJ)": 2.92, "rev-vdW-DF2": 2.72, "RPBE": 0.96, "ωB97M-V": 3.48}, {"member": "CoF₂(110)", "note": "[surface] + 2 Sn(acac)₂ → [vacancy] + Co(acac)₂ + 2 SnF(acac). In r²SCAN+rVV10 another spin of Co(acac)₂ lies within 0.3 eV, which the other methods didn't calculate and may prefer. In r²SCAN+rVV10 the vacancy can heal by 0.5 eV. HSE06-D3(BJ), RPBE and rev-vdW-DF2 are less sure here.", "r²SCAN+rVV10": 2.4, "HSE06-D3(BJ)": 2.17, "rev-vdW-DF2": 1.42, "RPBE": -0.23}, {"member": "CrF₃(01-12) at its fivefold site", "note": "[surface] + 2 Sn(acac)₂ → [vacancy] + CrF(acac)₂ + 2 SnF(acac). In r²SCAN+rVV10 the vacancy can heal by 1.5 eV. HSE06-D3(BJ) and rev-vdW-DF2 are less sure here. Its own record lists a doubt. ", "r²SCAN+rVV10": 4.14, "HSE06-D3(BJ)": 3.91, "rev-vdW-DF2": 3.15, "RPBE": 1.28}, {"member": "FeF₃(01-12) at its fivefold site", "note": "[surface] + 2 Sn(acac)₂ → [vacancy] + FeF(acac)₂ + 2 SnF(acac). In r²SCAN+rVV10 the vacancy can heal by 0.5 eV. HSE06-D3(BJ) is less sure here.", "r²SCAN+rVV10": 3.22, "HSE06-D3(BJ)": 2.74, "rev-vdW-DF2": 2.4, "ωB97M-V": 3.31}, {"member": "GaF₃(01-12) at its fivefold site", "note": "[surface] + 2 Sn(acac)₂ → [vacancy] + GaF(acac)₂ + 2 SnF(acac). In r²SCAN+rVV10 the vacancy can heal by 1.1 eV.", "r²SCAN+rVV10": 3.17, "HSE06-D3(BJ)": 2.71, "rev-vdW-DF2": 2.37, "RPBE": 0.7, "ωB97M-V": 3.07}, {"member": "GaF₃(01-12) at its sixfold site", "note": "[surface] + 2 Sn(acac)₂ → [vacancy] + GaF(acac)₂ + 2 SnF(acac). In r²SCAN+rVV10 the vacancy can heal by 1.0 eV.", "r²SCAN+rVV10": 3.08, "HSE06-D3(BJ)": 2.59, "rev-vdW-DF2": 2.26, "RPBE": 0.48, "ωB97M-V": 2.91}, {"member": "GaF₃(01-12) with one added GaF₃ unit", "note": "[surface] + 2 Sn(acac)₂ → [vacancy] + GaF(acac)₂ + 2 SnF(acac).", "r²SCAN+rVV10": 1.42, "rev-vdW-DF2": 0.79, "RPBE": -0.63}, {"member": "HfF₄(-111)", "note": "[surface] + 2 Sn(acac)₂ → [vacancy] + HfF₂(acac)₂ + 2 SnF(acac). This slab ends otherwise than ZrF₄'s of the same face, with two terminal F on the site for one, so their difference isn't the element's.", "r²SCAN+rVV10": 1.93, "HSE06-D3(BJ)": 1.78, "rev-vdW-DF2": 1.47, "ωB97M-V": 1.9}, {"member": "HfF₄(100)", "note": "[surface] + 2 Sn(acac)₂ → [vacancy] + HfF₂(acac)₂ + 2 SnF(acac). Its own record lists a doubt.", "r²SCAN+rVV10": 2.61, "HSE06-D3(BJ)": 2.22, "rev-vdW-DF2": 1.82, "RPBE": -0.15, "ωB97M-V": 2.63}, {"member": "HfF₄(100) with one added HfF₄ unit", "note": "[surface] + 2 Sn(acac)₂ → [vacancy] + HfF₂(acac)₂ + 2 SnF(acac). It starts from a rebuilt surface, 0.09 eV below the prepared one in r²SCAN+rVV10, in which the Hf atom has 6 F as neighbours. HSE06-D3(BJ), rev-vdW-DF2 and above all RPBE put the prepared surface below the rebuilt one, which shifts their values wherever only one side is rebuilt.", "r²SCAN+rVV10": 1.18, "HSE06-D3(BJ)": 0.6, "ωB97M-V": 1.22}, {"member": "InF₃(01-12)", "note": "[surface] + 2 Sn(acac)₂ → [vacancy] + InF(acac)₂ + 2 SnF(acac). Its own record lists a doubt.", "r²SCAN+rVV10": 3.05, "HSE06-D3(BJ)": 2.65, "rev-vdW-DF2": 2.27, "ωB97M-V": 2.96}, {"member": "LaF₃(0001)", "note": "[surface] + 2 Sn(acac)₂ → [vacancy] + LaF(acac)₂ + 2 SnF(acac).", "r²SCAN+rVV10": 5.23, "HSE06-D3(BJ)": 4.67, "rev-vdW-DF2": 4.32, "RPBE": 1.68, "ωB97M-V": 5.36}, {"member": "MgF₂(110)", "note": "[surface] + 2 Sn(acac)₂ → [vacancy] + Mg(acac)₂ + 2 SnF(acac). In r²SCAN+rVV10 the vacancy can heal by 1.0 eV.", "r²SCAN+rVV10": 4.16, "HSE06-D3(BJ)": 3.86, "rev-vdW-DF2": 3.56, "RPBE": 2.03, "ωB97M-V": 4.02}, {"member": "NiF₂(110)", "note": "[surface] + 2 Sn(acac)₂ → [vacancy] + Ni(acac)₂ + 2 SnF(acac). In r²SCAN+rVV10 another spin of Ni(acac)₂ lies within 0.3 eV, which the other methods didn't calculate and may prefer. The Ni ion's spin changes, on which methods differ much. In r²SCAN+rVV10 the vacancy can heal by 0.9 eV. HSE06-D3(BJ) and rev-vdW-DF2 are less sure here.", "r²SCAN+rVV10": 3.19, "HSE06-D3(BJ)": 3.09, "rev-vdW-DF2": 1.44, "RPBE": 0.09, "ωB97M-V": 3.59}, {"member": "ScF₃(100) at its fivefold site", "note": "[surface] + 2 Sn(acac)₂ → [vacancy] + ScF(acac)₂ + 2 SnF(acac). In r²SCAN+rVV10 the vacancy can heal by 0.5 eV. Its own record lists a doubt.", "r²SCAN+rVV10": 3.39, "HSE06-D3(BJ)": 3.84, "rev-vdW-DF2": 3.26, "RPBE": 2.78, "ωB97M-V": 3.47}, {"member": "ScF₃(100) at its sixfold site", "note": "[surface] + 2 Sn(acac)₂ → [vacancy] + ScF(acac)₂ + 2 SnF(acac). Its own record lists a doubt.", "r²SCAN+rVV10": 2.92, "HSE06-D3(BJ)": 3.38, "rev-vdW-DF2": 2.83, "RPBE": 2.4, "ωB97M-V": 2.97}, {"member": "SnF₄(001)", "note": "[surface] + 2 Sn(acac)₂ → [vacancy] + SnF₂(acac)₂ + 2 SnF(acac).", "r²SCAN+rVV10": 3.06, "HSE06-D3(BJ)": 2.65, "rev-vdW-DF2": 1.99, "RPBE": 0.08, "ωB97M-V": 2.93}, {"member": "SrF₂(111)", "note": "[surface] + 2 Sn(acac)₂ → [vacancy] + Sr(acac)₂ + 2 SnF(acac). Its own record lists a doubt.", "r²SCAN+rVV10": 5.35, "HSE06-D3(BJ)": 5.11, "rev-vdW-DF2": 4.87, "RPBE": 3.21, "ωB97M-V": 5.42}, {"member": "YF₃(010)", "note": "[surface] + 2 Sn(acac)₂ → [vacancy] + YF(acac)₂ + 2 SnF(acac).", "r²SCAN+rVV10": 4.89, "HSE06-D3(BJ)": 4.25, "rev-vdW-DF2": 4.03, "RPBE": 1.63, "ωB97M-V": 5.0}, {"member": "YF₃(010) with one added YF₃ unit", "note": "[surface] + 2 Sn(acac)₂ → [vacancy] + YF(acac)₂ + 2 SnF(acac).", "r²SCAN+rVV10": 1.82, "HSE06-D3(BJ)": 1.6, "rev-vdW-DF2": 1.43, "RPBE": 0.03, "ωB97M-V": 1.76}, {"member": "ZnF₂(101)", "note": "[surface] + 2 Sn(acac)₂ → [vacancy] + Zn(acac)₂ + 2 SnF(acac).", "r²SCAN+rVV10": 2.16, "HSE06-D3(BJ)": 1.93, "rev-vdW-DF2": 1.68, "RPBE": 0.4, "ωB97M-V": 2.15}, {"member": "ZnF₂(110)", "note": "[surface] + 2 Sn(acac)₂ → [vacancy] + Zn(acac)₂ + 2 SnF(acac). In r²SCAN+rVV10 the vacancy can heal by 0.7 eV.", "r²SCAN+rVV10": 2.47, "HSE06-D3(BJ)": 2.03, "rev-vdW-DF2": 1.78, "RPBE": 0.17, "ωB97M-V": 2.4}, {"member": "ZnF₂(110) with one added ZnF₂ unit", "note": "[surface] + 2 Sn(acac)₂ → [vacancy] + Zn(acac)₂ + 2 SnF(acac).", "r²SCAN+rVV10": 1.0, "HSE06-D3(BJ)": 0.6, "rev-vdW-DF2": 0.47, "RPBE": -0.94, "ωB97M-V": 0.95}, {"member": "amorphous AlF₃", "note": "[surface] + 2 Sn(acac)₂ → [vacancy] + AlF(acac)₂ + 2 SnF(acac). Its own record lists a doubt.", "r²SCAN+rVV10": 2.82, "HSE06-D3(BJ)": 2.37, "rev-vdW-DF2": 2.3, "ωB97M-V": 2.72}, {"member": "amorphous AlOF", "note": "[surface] + 2 Sn(acac)₂ → [vacancy] + AlF(acac)₂ + 2 SnF(acac). It starts from a rebuilt surface, 0.21 eV below the prepared one in r²SCAN+rVV10, in which the Al atom has 4 F and 2 O as neighbours. An O and an F have also traded sites about 5 Å from that atom, which gives 0.05 eV of that gain. Around the vacancy, 1 of the surface's own O has changed site. That state's energy includes this, on which the methods can differ much. In r²SCAN+rVV10 the vacancy can heal by 0.8 eV. Its own record lists a doubt.", "r²SCAN+rVV10": 4.0, "HSE06-D3(BJ)": 3.68, "rev-vdW-DF2": 3.2, "RPBE": 1.15, "ωB97M-V": 3.94}, {"member": "amorphous Al₂O₃ with 7.2 F per nm²", "note": "[surface] + 2 Sn(acac)₂ → [vacancy] + AlF(acac)₂ + 2 SnF(acac). The whole face can rebuild to a lower form. Its own record lists a doubt.", "r²SCAN+rVV10": 1.76, "HSE06-D3(BJ)": 1.66, "rev-vdW-DF2": 1.37, "RPBE": 0.1, "ωB97M-V": 1.68}, {"member": "amorphous GaF₃", "note": "[surface] + 2 Sn(acac)₂ → [vacancy] + GaF(acac)₂ + 2 SnF(acac). In r²SCAN+rVV10 the vacancy can heal by 0.1 eV. Its own record lists a doubt.", "r²SCAN+rVV10": 1.52, "HSE06-D3(BJ)": 1.26, "rev-vdW-DF2": 1.09, "RPBE": 0.11, "ωB97M-V": 1.51}, {"member": "amorphous HfF₄", "note": "[surface] + 2 Sn(acac)₂ → [vacancy] + HfF₂(acac)₂ + 2 SnF(acac). Its own record lists a doubt.", "r²SCAN+rVV10": 1.96, "HSE06-D3(BJ)": 1.71, "rev-vdW-DF2": 1.35, "ωB97M-V": 2.0}, {"member": "amorphous HfOF₂", "note": "[surface] + 2 Sn(acac)₂ → [vacancy] + HfF₂(acac)₂ + 2 SnF(acac). It starts from a rebuilt surface, 0.24 eV below the prepared one in r²SCAN+rVV10, in which the Hf atom has moved 2.1 Å and has 6 F and 1 O as neighbours. Its own record lists a doubt.", "r²SCAN+rVV10": 2.16, "HSE06-D3(BJ)": 1.63, "rev-vdW-DF2": 1.37, "ωB97M-V": 2.23}, {"member": "amorphous HfO₂ with 6.7 F per nm²", "note": "[surface] + 2 Sn(acac)₂ → [vacancy] + HfF₂(acac)₂ + 2 SnF(acac). It starts from a rebuilt surface, 0.21 eV below the prepared one in r²SCAN+rVV10, in which the Hf atom has 5 F and 1 O as neighbours. An O and an F beside that atom have traded sites. Around the vacancy, 1 of the surface's own O has changed site. That state's energy includes this, on which the methods can differ much. The whole face can rebuild to a lower form. Its own record lists a doubt.", "r²SCAN+rVV10": 3.49, "HSE06-D3(BJ)": 3.26, "rev-vdW-DF2": 2.76, "RPBE": 1.02, "ωB97M-V": 3.61}, {"member": "amorphous ZrF₄", "note": "[surface] + 2 Sn(acac)₂ → [vacancy] + ZrF₂(acac)₂ + 2 SnF(acac). Its own record lists a doubt.", "r²SCAN+rVV10": 2.08, "HSE06-D3(BJ)": 1.85, "rev-vdW-DF2": 1.63, "ωB97M-V": 2.08}, {"member": "fluorinated anatase TiO₂(101), with 10.3 F per nm²", "note": "[surface] + 2 Sn(acac)₂ → [vacancy] + TiF₂(acac)₂ + 2 SnF(acac). Around the vacancy, 1 of the surface's own O has changed site. That state's energy includes this, on which the methods can differ much. Its own record lists a doubt.", "r²SCAN+rVV10": 2.96, "HSE06-D3(BJ)": 3.04, "rev-vdW-DF2": 2.37, "RPBE": 0.69, "ωB97M-V": 3.04}, {"member": "fluorinated bixbyite In₂O₃(111), with 3.4 F per nm²", "note": "[surface] + 2 Sn(acac)₂ → [vacancy] + InF(acac)₂ + 2 SnF(acac).", "r²SCAN+rVV10": 4.84, "HSE06-D3(BJ)": 4.41, "rev-vdW-DF2": 3.97, "RPBE": 2.06, "ωB97M-V": 4.96}, {"member": "fluorinated bixbyite Y₂O₃(111), with 3.1 F per nm²", "note": "[surface] + 2 Sn(acac)₂ → [vacancy] + YF(acac)₂ + 2 SnF(acac).", "r²SCAN+rVV10": 6.9, "HSE06-D3(BJ)": 6.59, "rev-vdW-DF2": 6.1, "RPBE": 3.96, "ωB97M-V": 7.19}, {"member": "fluorinated monoclinic HfO₂(-111), with 18.3 F per nm²", "note": "[surface] + 2 Sn(acac)₂ → [vacancy] + HfF₂(acac)₂ + 2 SnF(acac). It starts from a rebuilt surface, 1.19 eV below the prepared one in r²SCAN+rVV10, in which the Hf atom has already come out onto the surface, 6.3 Å from its site, and has 6 F as neighbours. An O and an F have also traded sites 8 Å from that atom, which gives 0.2 eV of that gain. The whole face can rebuild to a lower form. Its own record lists a doubt.", "HSE06-D3(BJ)": 1.58, "rev-vdW-DF2": 1.31, "RPBE": 0.07, "ωB97M-V": 1.81}, {"member": "fluorinated monoclinic ZrO₂(-111), with 18.0 F per nm²", "note": "[surface] + 2 Sn(acac)₂ → [vacancy] + ZrF₂(acac)₂ + 2 SnF(acac). It starts from a rebuilt surface, 0.85 eV below the prepared one in r²SCAN+rVV10, in which the Zr atom has already come out onto the surface, 6.4 Å from its site, and has 6 F as neighbours. An O and an F have also traded sites 8 Å from that atom, which gives 0.2 eV of that gain. The whole face can rebuild to a lower form. Its own record lists a doubt.", "r²SCAN+rVV10": 1.77, "HSE06-D3(BJ)": 1.58, "RPBE": 0.06, "ωB97M-V": 1.81}, {"member": "fluorinated rutile SnO₂(110), with 9.3 F per nm²", "note": "[surface] + 2 Sn(acac)₂ → [vacancy] + SnF₂(acac)₂ + 2 SnF(acac). Its own record lists a doubt.", "r²SCAN+rVV10": 4.45, "HSE06-D3(BJ)": 4.35, "rev-vdW-DF2": 3.41, "RPBE": 1.29, "ωB97M-V": 4.62}, {"member": "fluorinated wurtzite ZnO(10-10), with 11.9 F per nm²", "note": "[surface] + 2 Sn(acac)₂ → [vacancy] + Zn(acac)₂ + 2 SnF(acac). Around the vacancy, 1 of the surface's own O has changed site. That state's energy includes this, on which the methods can differ much. The whole face can rebuild to a lower form. Its own record lists a doubt.", "r²SCAN+rVV10": 1.2, "HSE06-D3(BJ)": 1.04, "rev-vdW-DF2": 0.9, "RPBE": -0.25, "ωB97M-V": 1.22}, {"member": "fluorinated α-Al₂O₃(0001), with 10.2 F per nm²", "note": "[surface] + 2 Sn(acac)₂ → [vacancy] + AlF(acac)₂ + 2 SnF(acac). It starts from a rebuilt surface, 0.97 eV below the prepared one in r²SCAN+rVV10, in which the Al atom has moved 5.5 Å and has 3 F and 3 O as neighbours. Its own record lists a doubt.", "r²SCAN+rVV10": 2.89, "HSE06-D3(BJ)": 2.73, "rev-vdW-DF2": 2.5, "RPBE": 1.21, "ωB97M-V": 2.83}, {"member": "fluorinated α-Al₂O₃(0001), with 15.3 F per nm²", "note": "[surface] + 2 Sn(acac)₂ → [vacancy] + AlF(acac)₂ + 2 SnF(acac). Its own record lists a doubt.", "r²SCAN+rVV10": 3.29, "HSE06-D3(BJ)": 3.05, "rev-vdW-DF2": 2.62, "RPBE": 0.8, "ωB97M-V": 3.19}, {"member": "fluorinated β-Ga₂O₃(010), with 11.6 F per nm²", "note": "[surface] + 2 Sn(acac)₂ → [vacancy] + GaF(acac)₂ + 2 SnF(acac). In r²SCAN+rVV10 the vacancy can heal by 1.2 eV. The whole face can rebuild to a lower form.", "r²SCAN+rVV10": 3.39, "HSE06-D3(BJ)": 2.83, "rev-vdW-DF2": 2.62, "RPBE": 0.63, "ωB97M-V": 3.43}, {"member": "α-AlF₃(01-12) at its fivefold site", "note": "[surface] + 2 Sn(acac)₂ → [vacancy] + AlF(acac)₂ + 2 SnF(acac). In r²SCAN+rVV10 the vacancy can heal by 0.7 eV.", "r²SCAN+rVV10": 4.13, "HSE06-D3(BJ)": 3.67, "rev-vdW-DF2": 3.37, "RPBE": 1.59, "ωB97M-V": 3.99}, {"member": "α-AlF₃(01-12) at its sixfold site", "note": "[surface] + 2 Sn(acac)₂ → [vacancy] + AlF(acac)₂ + 2 SnF(acac). In r²SCAN+rVV10 the vacancy can heal by 0.8 eV.", "r²SCAN+rVV10": 4.19, "HSE06-D3(BJ)": 3.74, "rev-vdW-DF2": 3.42, "RPBE": 1.67, "ωB97M-V": 4.05}, {"member": "α-AlF₃(01-12) with one added AlF₃ unit", "note": "[surface] + 2 Sn(acac)₂ → [vacancy] + AlF(acac)₂ + 2 SnF(acac).", "r²SCAN+rVV10": 1.95, "rev-vdW-DF2": 1.46, "RPBE": 0.17, "ωB97M-V": 1.84}, {"member": "α-AlF₃(11-20)", "note": "[surface] + 2 Sn(acac)₂ → [vacancy] + AlF(acac)₂ + 2 SnF(acac). In r²SCAN+rVV10 the vacancy can heal by 0.9 eV.", "r²SCAN+rVV10": 2.71, "HSE06-D3(BJ)": 2.35, "rev-vdW-DF2": 2.13, "RPBE": 0.59, "ωB97M-V": 2.58}, {"member": "β-PbF₂(111)", "note": "[surface] + 2 Sn(acac)₂ → [vacancy] + Pb(acac)₂ + 2 SnF(acac). With a first anionic ligand this site rebuilds locally, which in three cases gained only 0.1 to 0.2 eV in r²SCAN+rVV10. The other methods probably differ mostly over that, and not over the exchange. The vacancy rebuilds likewise. The whole face can rebuild to a lower form. Its own record lists a doubt.", "r²SCAN+rVV10": 2.04, "HSE06-D3(BJ)": 2.4, "rev-vdW-DF2": 2.61, "RPBE": 2.09, "ωB97M-V": 2.14}, {"member": "β-ZrF₄(-111)", "note": "[surface] + 2 Sn(acac)₂ → [vacancy] + ZrF₂(acac)₂ + 2 SnF(acac).", "r²SCAN+rVV10": 1.86, "HSE06-D3(BJ)": 1.54, "rev-vdW-DF2": 1.26, "RPBE": -0.3, "ωB97M-V": 1.85}, {"member": "β-ZrF₄(100)", "note": "[surface] + 2 Sn(acac)₂ → [vacancy] + ZrF₂(acac)₂ + 2 SnF(acac). Its own record lists a doubt.", "r²SCAN+rVV10": 2.56, "HSE06-D3(BJ)": 2.22, "rev-vdW-DF2": 1.8, "RPBE": -0.18, "ωB97M-V": 2.59}, {"member": "β-ZrF₄(100) with one added ZrF₄ unit", "note": "[surface] + 2 Sn(acac)₂ → [vacancy] + ZrF₂(acac)₂ + 2 SnF(acac). It starts from a rebuilt surface, 0.06 eV below the prepared one in r²SCAN+rVV10, in which the Zr atom has 6 F as neighbours. HSE06-D3(BJ), rev-vdW-DF2 and above all RPBE put the prepared surface below the rebuilt one, which shifts their values wherever only one side is rebuilt.", "r²SCAN+rVV10": 1.21, "ωB97M-V": 1.22}]}]}